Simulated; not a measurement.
{"material": "Pd in Ir at 500 K", "family": "solutes at the grain boundaries of liners, plugs and other chip metals", "design": {"metal": "Ir", "solute": "Pd", "kelvin": 500}, "subject": "A solute's segregation to high-angle grain boundaries of a metal", "method": "The DFT code: r²SCAN with PAW at 420 eV and Gaussian smearing of 0.2 eV, extrapolated to none, with spin where the host is Co, and a starting spin on solutes that may keep one. One solute lies in a crystal of 96 to 128 atoms, or at one of three high-angle boundaries in a periodic bicrystal of 80 to 112. The learned potential PET-OMat (or PET-MAD, for Ti, and for O and F in Co, Mo and W) picks up to four sites at each, and DFT relaxes them. The boundaries' widths, the harmonic vibrations and the thermal expansion come from such a potential. White and Coghlan's isotherm combines the sites. Each energy is corrected, from DFT's stress, for the strain that the cell would release if the grain could swell or the boundary widen. The boundary's stiffness is the potential's.", "check_against_measurements": {"summary": "No usable free energy of one solute was found measured in any of these metals, so the checks are on others. On fourteen pairs in Cu, Ni, Al, Pt and Nb, the change between two solutes was 0.28 eV off, against 0.46 for predicting no change, and on ten in Fe it was 0.55 against 0.35, mostly since P and S were 1.1 and 0.7 eV too strong, with nearly every large change in the right direction. The measured values were about 0.6 of ours, so the error grows with the strength. Four pairs in hcp metals were checked, which is too few for a verdict. Ca and Y in Mg (−0.37 and −0.25 eV) were near the −0.32 and −0.27 that we derived from single boundaries' profiles (Mouhib 2024, whose own value from the peak is about −0.16, and Robson 2016). Co and Cr in Zr were too strong by 1.2 and 0.5 eV, against tracer diffusion's −0.07 and 0 (Corvalán Moya 2007), and the cause is unchecked. In an as-grown Ru film, which needn't be at equilibrium, one impurity that segregates in our calculation wasn't enriched at the boundaries (Wang and co-workers). Nothing checks the deepest site or the added volume, and the clean boundaries' energies, which the reports print, failed a check against hot metals, by threefold in W and Mo.", "properties": {"free energy of segregation to the boundaries": {"bar": "unchecked", "least_change_taken_as_resolved": "0.7 eV"}}, "failed": {"a clean boundary's energy": "an error in a change of 0.60 in the logarithm, against a bar of 0.30 and 0.50 for predicting no change"}}, "limits": "Three ordered boundaries stand for a polycrystal's. The sites fill independently, so solutes neither attract nor repel one another, beyond their own images 5 to 10 Å away. Whether the solute would dissolve or precipitate isn't tested. A site is set aside if the boundary rebuilds around it and stays so without the solute. In the small cell one grain can slide about 1 Å towards a solute. Such sites are kept, and their number is rough. A solute with no preference comes out near −0.05 eV, since the sites that are counted can make several monolayers. The boundaries in Ti, hcp Co and Au include twins or other boundaries of low energy, since some that are more general rebuild in the potential. r²SCAN in the DFT code gives hcp Co a fault of −75 mJ/m², against a measured 27 (Korner 1983), and magnetises Pd, which is held nonmagnetic here. The causes are unchecked. A solute with spin starts from one state in each cell, and no lower one is sought. In test cells of non-magnetic metals, of which only Cu's had a grain boundary, other starts lowered none by more than 0.13 eV, except Co in Au (0.7 eV). At the twist boundaries of Ti and hcp Co, the k-mesh lacks some of the cell's symmetry along its long axis, which the DFT code may warn of. The effect wasn't measured.", "values": [{"property": "volume that one dissolved atom adds", "value": 0.523, "unit": "Å³"}, {"property": "free energy of segregation to the boundaries", "value": -0.341, "unit": "eV"}, {"property": "segregation energy at the deepest site that was calculated", "value": -0.582, "unit": "eV"}], "free_energy_of_segregation_eV_by_kelvin": {"400": -0.341, "500": -0.341, "600": -0.341, "700": -0.34, "800": -0.341, "900": -0.341}, "report": "Ir is fcc here, with a = 3.844 Å and a bulk modulus of 377 GPa.\nIn the grain, Pd (in place of one Ir, 12 neighbours at 2.74 Å and the next at 3.83) changes the volume by +0.52 Å³, or +4% of one Ir atom's. The learned potential PET-OMat relaxed that cell, and r²SCAN's forces on it were too small to ask for a further step.\nThe energy to move one Pd from the grain to each site, without vibrations, so that a negative one attracts it. The learned potential PET-OMat picked and first relaxed these sites, and r²SCAN in the DFT code relaxed them further wherever its forces asked for that. A site's number names a place in that clean boundary, and is the same for every solute in this metal. Its count can take in other sites that are nearly alike.\n  Σ5(210) tilt, clean 1.67 J/m² at 0 K:\n    -0.58 eV, counted as 6.1 sites/nm² (in place of one Ir, 0.0 Å from site 3, 12 neighbours at 2.83–2.93 Å and the next at 3.84)\n    -0.22 eV, counted as 6.1 sites/nm² (in place of one Ir, 0.1 Å from site 4, 11 neighbours at 2.66–2.84 Å and the next at 3.67)\n    -0.17 eV, counted as 6.1 sites/nm² (in place of one Ir, 0.1 Å from site 5, 11 neighbours at 2.65–2.87 Å and the next at 3.65)\n  Σ9(221) tilt, clean 1.33 J/m² at 0 K:\n    -0.27 eV, counted as 9.0 sites/nm² (in place of one Ir, 0.1 Å from site 2, with like sites only 2.72 Å apart, 10 neighbours at 2.55–2.76 Å and the next at 3.32)\n    -0.22 eV, counted as 9.0 sites/nm² (in place of one Ir, 0.1 Å from site 3, with like sites only 2.72 Å apart, 11 neighbours at 2.70–2.82 Å and the next at 3.28)\n    -0.16 eV, counted as 9.0 sites/nm² (in place of one Ir, 0.1 Å from site 4, with like sites only 2.72 Å apart, 11 neighbours at 2.69–2.80 Å and the next at 3.78)\n  Σ5(100) twist, clean 1.35 J/m² at 0 K:\n    -0.49 eV, counted as 5.4 sites/nm² (in place of one Ir, 0.0 Å from site 2, 12 neighbours at 2.77–2.90 Å and the next at 3.85)\n    -0.20 eV, counted as 21.7 sites/nm² (in place of one Ir, 0.1 Å from site 1, with like sites only 2.50 Å apart, 10 neighbours at 2.52–2.80 Å and the next at 3.40)\n    +0.02 eV, counted as 2.7 sites/nm² (in place of one Ir, 0.0 Å from site 4, 12 neighbours at 2.73–2.74 Å and the next at 3.83)\nTo the three boundaries together, at 500 K and a quarter of a monolayer, the free energy of segregation is -0.34 eV. It would be -0.35 without the vibrations and thermal expansion, which are the learned potential's, on the structures that it relaxed.", "cells": [{"cell": "clean grain", "k_mesh": [6, 6, 6], "energy_eV": -1290461.7079003535, "stress_GPa": [[-0.1337, -0.0, -0.0], [-0.0, -0.1337, 0.0], [-0.0, 0.0, -0.1337]], "total_site_moment_bohr_magnetons": 0.0, "start_made_by": "the ideal lattice", "start_angstrom": {"symbols": ["Ir", "Ir", "Ir", "Ir", "Ir", "Ir", "Ir", "Ir", "Ir", "Ir", "Ir", "Ir", "Ir", "Ir", "Ir", "Ir", "Ir", "Ir", "Ir", "Ir", "Ir", "Ir", "Ir", "Ir", "Ir", "Ir", "Ir", "Ir", "Ir", "Ir", "Ir", "Ir", "Ir", "Ir", "Ir", "Ir", "Ir", "Ir", "Ir", "Ir", "Ir", "Ir", "Ir", "Ir", "Ir", "Ir", "Ir", "Ir", "Ir", "Ir", "Ir", "Ir", "Ir", "Ir", "Ir", "Ir", "Ir", "Ir", "Ir", "Ir", "Ir", "Ir", "Ir", "Ir", "Ir", "Ir", "Ir", "Ir", "Ir", "Ir", "Ir", "Ir", "Ir", "Ir", "Ir", "Ir", "Ir", "Ir", "Ir", "Ir", "Ir", "Ir", "Ir", "Ir", "Ir", "Ir", "Ir", "Ir", "Ir", "Ir", "Ir", "Ir", "Ir", "Ir", "Ir", "Ir", "Ir", "Ir", "Ir", "Ir", "Ir", "Ir", "Ir", "Ir", "Ir", "Ir", "Ir", "Ir"], "cell": [[11.5329, 0.0, 0.0], [0.0, 11.5329, 0.0], [0.0, 0.0, 11.5329]], "positions": [[0.0, 0.0, 0.0], [0.0, 1.92215, 1.92215], [1.92215, 0.0, 1.92215], [1.92215, 1.92215, 0.0], [0.0, 0.0, 3.8443], [0.0, 1.92215, 5.76645], [1.92215, 0.0, 5.76645], [1.92215, 1.92215, 3.8443], [0.0, 0.0, 7.6886], [0.0, 1.92215, 9.61075], [1.92215, 0.0, 9.61075], [1.92215, 1.92215, 7.6886], [0.0, 3.8443, 0.0], [0.0, 5.76645, 1.92215], [1.92215, 3.8443, 1.92215], [1.92215, 5.76645, 0.0], [0.0, 3.8443, 3.8443], [0.0, 5.76645, 5.76645], [1.92215, 3.8443, 5.76645], [1.92215, 5.76645, 3.8443], [0.0, 3.8443, 7.6886], [0.0, 5.76645, 9.61075], [1.92215, 3.8443, 9.61075], [1.92215, 5.76645, 7.6886], [0.0, 7.6886, 0.0], [0.0, 9.61075, 1.92215], [1.92215, 7.6886, 1.92215], [1.92215, 9.61075, 0.0], [0.0, 7.6886, 3.8443], [0.0, 9.61075, 5.76645], [1.92215, 7.6886, 5.76645], [1.92215, 9.61075, 3.8443], [0.0, 7.6886, 7.6886], [0.0, 9.61075, 9.61075], [1.92215, 7.6886, 9.61075], [1.92215, 9.61075, 7.6886], [3.8443, 0.0, 0.0], [3.8443, 1.92215, 1.92215], [5.76645, 0.0, 1.92215], [5.76645, 1.92215, 0.0], [3.8443, 0.0, 3.8443], [3.8443, 1.92215, 5.76645], [5.76645, 0.0, 5.76645], [5.76645, 1.92215, 3.8443], [3.8443, 0.0, 7.6886], [3.8443, 1.92215, 9.61075], [5.76645, 0.0, 9.61075], [5.76645, 1.92215, 7.6886], [3.8443, 3.8443, 0.0], [3.8443, 5.76645, 1.92215], [5.76645, 3.8443, 1.92215], [5.76645, 5.76645, 0.0], [3.8443, 3.8443, 3.8443], [3.8443, 5.76645, 5.76645], [5.76645, 3.8443, 5.76645], [5.76645, 5.76645, 3.8443], [3.8443, 3.8443, 7.6886], [3.8443, 5.76645, 9.61075], [5.76645, 3.8443, 9.61075], [5.76645, 5.76645, 7.6886], [3.8443, 7.6886, 0.0], [3.8443, 9.61075, 1.92215], [5.76645, 7.6886, 1.92215], [5.76645, 9.61075, 0.0], [3.8443, 7.6886, 3.8443], [3.8443, 9.61075, 5.76645], [5.76645, 7.6886, 5.76645], [5.76645, 9.61075, 3.8443], [3.8443, 7.6886, 7.6886], [3.8443, 9.61075, 9.61075], [5.76645, 7.6886, 9.61075], [5.76645, 9.61075, 7.6886], [7.6886, 0.0, 0.0], [7.6886, 1.92215, 1.92215], [9.61075, 0.0, 1.92215], [9.61075, 1.92215, 0.0], [7.6886, 0.0, 3.8443], [7.6886, 1.92215, 5.76645], [9.61075, 0.0, 5.76645], [9.61075, 1.92215, 3.8443], [7.6886, 0.0, 7.6886], [7.6886, 1.92215, 9.61075], [9.61075, 0.0, 9.61075], [9.61075, 1.92215, 7.6886], [7.6886, 3.8443, 0.0], [7.6886, 5.76645, 1.92215], [9.61075, 3.8443, 1.92215], [9.61075, 5.76645, 0.0], [7.6886, 3.8443, 3.8443], [7.6886, 5.76645, 5.76645], [9.61075, 3.8443, 5.76645], [9.61075, 5.76645, 3.8443], [7.6886, 3.8443, 7.6886], [7.6886, 5.76645, 9.61075], [9.61075, 3.8443, 9.61075], [9.61075, 5.76645, 7.6886], [7.6886, 7.6886, 0.0], [7.6886, 9.61075, 1.92215], [9.61075, 7.6886, 1.92215], [9.61075, 9.61075, 0.0], [7.6886, 7.6886, 3.8443], [7.6886, 9.61075, 5.76645], [9.61075, 7.6886, 5.76645], [9.61075, 9.61075, 3.8443], [7.6886, 7.6886, 7.6886], [7.6886, 9.61075, 9.61075], [9.61075, 7.6886, 9.61075], [9.61075, 9.61075, 7.6886]]}, "relaxed_by_dft_angstrom": {"symbols": ["Ir", "Ir", "Ir", "Ir", "Ir", "Ir", "Ir", "Ir", "Ir", "Ir", "Ir", "Ir", "Ir", "Ir", "Ir", "Ir", "Ir", "Ir", "Ir", "Ir", "Ir", "Ir", "Ir", "Ir", "Ir", "Ir", "Ir", "Ir", "Ir", "Ir", "Ir", "Ir", "Ir", "Ir", "Ir", "Ir", "Ir", "Ir", "Ir", "Ir", "Ir", "Ir", "Ir", "Ir", "Ir", "Ir", "Ir", "Ir", "Ir", "Ir", "Ir", "Ir", "Ir", "Ir", "Ir", "Ir", "Ir", "Ir", "Ir", "Ir", "Ir", "Ir", "Ir", "Ir", "Ir", "Ir", "Ir", "Ir", "Ir", "Ir", "Ir", "Ir", "Ir", "Ir", "Ir", "Ir", "Ir", "Ir", "Ir", "Ir", "Ir", "Ir", "Ir", "Ir", "Ir", "Ir", "Ir", "Ir", "Ir", "Ir", "Ir", "Ir", "Ir", "Ir", "Ir", "Ir", "Ir", "Ir", "Ir", "Ir", "Ir", "Ir", "Ir", "Ir", "Ir", "Ir", "Ir", "Ir"], "cell": [[11.5329, 0.0, 0.0], [0.0, 11.5329, 0.0], [0.0, 0.0, 11.5329]], "positions": [[-0.0, -0.0, -0.0], [-0.0, 1.92215, 1.92215], [1.92215, -0.0, 1.92215], [1.92215, 1.92215, -0.0], [-0.0, -0.0, 3.8443], [-0.0, 1.92215, 5.76645], [1.92215, -0.0, 5.76645], [1.92215, 1.92215, 3.8443], [-0.0, -0.0, 7.6886], [-0.0, 1.92215, 9.61075], [1.92215, -0.0, 9.61075], [1.92215, 1.92215, 7.6886], [-0.0, 3.8443, -0.0], [-0.0, 5.76645, 1.92215], [1.92215, 3.8443, 1.92215], [1.92215, 5.76645, -0.0], [-0.0, 3.8443, 3.8443], [-0.0, 5.76645, 5.76645], [1.92215, 3.8443, 5.76645], [1.92215, 5.76645, 3.8443], [-0.0, 3.8443, 7.6886], [-0.0, 5.76645, 9.61075], [1.92215, 3.8443, 9.61075], [1.92215, 5.76645, 7.6886], [-0.0, 7.6886, -0.0], [-0.0, 9.61075, 1.92215], [1.92215, 7.6886, 1.92215], [1.92215, 9.61075, -0.0], [-0.0, 7.6886, 3.8443], [-0.0, 9.61075, 5.76645], [1.92215, 7.6886, 5.76645], [1.92215, 9.61075, 3.8443], [-0.0, 7.6886, 7.6886], [-0.0, 9.61075, 9.61075], [1.92215, 7.6886, 9.61075], [1.92215, 9.61075, 7.6886], [3.8443, -0.0, -0.0], [3.8443, 1.92215, 1.92215], [5.76645, -0.0, 1.92215], [5.76645, 1.92215, -0.0], [3.8443, -0.0, 3.8443], [3.8443, 1.92215, 5.76645], [5.76645, -0.0, 5.76645], [5.76645, 1.92215, 3.8443], [3.8443, -0.0, 7.6886], [3.8443, 1.92215, 9.61075], [5.76645, -0.0, 9.61075], [5.76645, 1.92215, 7.6886], [3.8443, 3.8443, -0.0], [3.8443, 5.76645, 1.92215], [5.76645, 3.8443, 1.92215], [5.76645, 5.76645, -0.0], [3.8443, 3.8443, 3.8443], [3.8443, 5.76645, 5.76645], [5.76645, 3.8443, 5.76645], [5.76645, 5.76645, 3.8443], [3.8443, 3.8443, 7.6886], [3.8443, 5.76645, 9.61075], [5.76645, 3.8443, 9.61075], [5.76645, 5.76645, 7.6886], [3.8443, 7.6886, -0.0], [3.8443, 9.61075, 1.92215], [5.76645, 7.6886, 1.92215], [5.76645, 9.61075, -0.0], [3.8443, 7.6886, 3.8443], [3.8443, 9.61075, 5.76645], [5.76645, 7.6886, 5.76645], [5.76645, 9.61075, 3.8443], [3.8443, 7.6886, 7.6886], [3.8443, 9.61075, 9.61075], [5.76645, 7.6886, 9.61075], [5.76645, 9.61075, 7.6886], [7.6886, -0.0, -0.0], [7.6886, 1.92215, 1.92215], [9.61075, -0.0, 1.92215], [9.61075, 1.92215, -0.0], [7.6886, -0.0, 3.8443], [7.6886, 1.92215, 5.76645], [9.61075, -0.0, 5.76645], [9.61075, 1.92215, 3.8443], [7.6886, -0.0, 7.6886], [7.6886, 1.92215, 9.61075], [9.61075, -0.0, 9.61075], [9.61075, 1.92215, 7.6886], [7.6886, 3.8443, -0.0], [7.6886, 5.76645, 1.92215], [9.61075, 3.8443, 1.92215], [9.61075, 5.76645, -0.0], [7.6886, 3.8443, 3.8443], [7.6886, 5.76645, 5.76645], [9.61075, 3.8443, 5.76645], [9.61075, 5.76645, 3.8443], [7.6886, 3.8443, 7.6886], [7.6886, 5.76645, 9.61075], [9.61075, 3.8443, 9.61075], [9.61075, 5.76645, 7.6886], [7.6886, 7.6886, -0.0], [7.6886, 9.61075, 1.92215], [9.61075, 7.6886, 1.92215], [9.61075, 9.61075, -0.0], [7.6886, 7.6886, 3.8443], [7.6886, 9.61075, 5.76645], [9.61075, 7.6886, 5.76645], [9.61075, 9.61075, 3.8443], [7.6886, 7.6886, 7.6886], [7.6886, 9.61075, 9.61075], [9.61075, 7.6886, 9.61075], [9.61075, 9.61075, 7.6886]]}}, {"cell": "grain with one Pd", "site": "in place of one Ir, 12 neighbours at 2.74 Å and the next at 3.83", "energy_from_the_grain_eV": 0.0, "k_mesh": [6, 6, 6], "energy_eV": -1285498.267149506, "stress_GPa": [[-0.2623, -0.0, -0.0], [-0.0, -0.2623, -0.0], [-0.0, -0.0, -0.2623]], "total_site_moment_bohr_magnetons": 0.0, "start_made_by": "relaxation in the learned potential PET-OMat", "start_angstrom": {"symbols": ["Pd", "Ir", "Ir", "Ir", "Ir", "Ir", "Ir", "Ir", "Ir", "Ir", "Ir", "Ir", "Ir", "Ir", "Ir", "Ir", "Ir", "Ir", "Ir", "Ir", "Ir", "Ir", "Ir", "Ir", "Ir", "Ir", "Ir", "Ir", "Ir", "Ir", "Ir", "Ir", "Ir", "Ir", "Ir", "Ir", "Ir", "Ir", "Ir", "Ir", "Ir", "Ir", "Ir", "Ir", "Ir", "Ir", "Ir", "Ir", "Ir", "Ir", "Ir", "Ir", "Ir", "Ir", "Ir", "Ir", "Ir", "Ir", "Ir", "Ir", "Ir", "Ir", "Ir", "Ir", "Ir", "Ir", "Ir", "Ir", "Ir", "Ir", "Ir", "Ir", "Ir", "Ir", "Ir", "Ir", "Ir", "Ir", "Ir", "Ir", "Ir", "Ir", "Ir", "Ir", "Ir", "Ir", "Ir", "Ir", "Ir", "Ir", "Ir", "Ir", "Ir", "Ir", "Ir", "Ir", "Ir", "Ir", "Ir", "Ir", "Ir", "Ir", "Ir", "Ir", "Ir", "Ir", "Ir", "Ir"], "cell": [[11.5329, 0.0, 0.0], [0.0, 11.5329, 0.0], [0.0, 0.0, 11.5329]], "positions": [[0.001142, 0.002503, 0.005775], [0.001142, 1.939248, 1.94252], [1.937887, 0.002503, 1.94252], [1.937887, 1.939248, 0.005775], [0.001142, 0.002503, 3.837453], [0.001142, 1.924714, 5.772225], [1.923353, 0.002503, 5.772225], [1.923632, 1.924993, 3.851675], [0.001142, 0.002503, 7.706997], [0.001142, 1.939248, 9.60193], [1.937887, 0.002503, 9.60193], [1.923632, 1.924993, 7.692775], [0.001142, 3.834181, 0.005775], [0.001142, 5.768953, 1.927986], [1.923632, 3.848403, 1.928265], [1.923353, 5.768953, 0.005775], [0.001142, 3.843926, 3.847198], [0.001142, 5.768953, 5.772225], [1.923591, 3.848129, 5.772225], [1.923591, 5.768953, 3.851401], [0.001142, 3.843926, 7.697252], [0.001142, 5.768953, 9.616464], [1.923632, 3.848403, 9.616185], [1.923591, 5.768953, 7.693049], [0.001142, 7.703725, 0.005775], [0.001142, 9.598658, 1.94252], [1.923632, 7.689503, 1.928265], [1.937887, 9.598658, 0.005775], [0.001142, 7.69398, 3.847198], [0.001142, 9.613192, 5.772225], [1.923591, 7.689777, 5.772225], [1.923632, 9.612913, 3.851675], [0.001142, 7.69398, 7.697252], [0.001142, 9.598658, 9.60193], [1.923632, 7.689503, 9.616185], [1.923632, 9.612913, 7.692775], [3.83282, 0.002503, 0.005775], [3.847042, 1.924993, 1.928265], [5.767592, 0.002503, 1.927986], [5.767592, 1.924714, 0.005775], [3.842565, 0.002503, 3.847198], [3.846767, 1.924953, 5.772225], [5.767592, 0.002503, 5.772225], [5.767592, 1.924953, 3.851401], [3.842565, 0.002503, 7.697252], [3.847042, 1.924993, 9.616185], [5.767592, 0.002503, 9.616464], [5.767592, 1.924953, 7.693049], [3.842565, 3.843926, 0.005775], [3.846767, 5.768953, 1.928225], [5.767592, 3.848129, 1.928225], [5.767592, 5.768953, 0.005775], [3.845652, 3.847014, 3.850285], [3.845884, 5.768953, 5.772225], [5.767592, 3.847246, 5.772225], [5.767592, 5.768953, 3.850518], [3.845652, 3.847014, 7.694165], [3.846767, 5.768953, 9.616225], [5.767592, 3.848129, 9.616225], [5.767592, 5.768953, 7.693932], [3.842565, 7.69398, 0.005775], [3.847042, 9.612913, 1.928265], [5.767592, 7.689777, 1.928225], [5.767592, 9.613192, 0.005775], [3.845652, 7.690893, 3.850285], [3.846767, 9.612953, 5.772225], [5.767592, 7.69066, 5.772225], [5.767592, 9.612953, 3.851401], [3.845652, 7.690893, 7.694165], [3.847042, 9.612913, 9.616185], [5.767592, 7.689777, 9.616225], [5.767592, 9.612953, 7.693049], [7.702364, 0.002503, 0.005775], [7.688142, 1.924993, 1.928265], [9.597297, 0.002503, 1.94252], [9.597297, 1.939248, 0.005775], [7.692618, 0.002503, 3.847198], [7.688416, 1.924953, 5.772225], [9.611831, 0.002503, 5.772225], [9.611552, 1.924993, 3.851675], [7.692618, 0.002503, 7.697252], [7.688142, 1.924993, 9.616185], [9.597297, 0.002503, 9.60193], [9.611552, 1.924993, 7.692775], [7.692618, 3.843926, 0.005775], [7.688416, 5.768953, 1.928225], [9.611552, 3.848403, 1.928265], [9.611831, 5.768953, 0.005775], [7.689531, 3.847014, 3.850285], [7.689299, 5.768953, 5.772225], [9.611592, 3.848129, 5.772225], [9.611592, 5.768953, 3.851401], [7.689531, 3.847014, 7.694165], [7.688416, 5.768953, 9.616225], [9.611552, 3.848403, 9.616185], [9.611592, 5.768953, 7.693049], [7.692618, 7.69398, 0.005775], [7.688142, 9.612913, 1.928265], [9.611552, 7.689503, 1.928265], [9.597297, 9.598658, 0.005775], [7.689531, 7.690893, 3.850285], [7.688416, 9.612953, 5.772225], [9.611592, 7.689777, 5.772225], [9.611552, 9.612913, 3.851675], [7.689531, 7.690893, 7.694165], [7.688142, 9.612913, 9.616185], [9.611552, 7.689503, 9.616185], [9.611552, 9.612913, 7.692775]]}, "relaxed_by_dft_angstrom": {"symbols": ["Pd", "Ir", "Ir", "Ir", "Ir", "Ir", "Ir", "Ir", "Ir", "Ir", "Ir", "Ir", "Ir", "Ir", "Ir", "Ir", "Ir", "Ir", "Ir", "Ir", "Ir", "Ir", "Ir", "Ir", "Ir", "Ir", "Ir", "Ir", "Ir", "Ir", "Ir", "Ir", "Ir", "Ir", "Ir", "Ir", "Ir", "Ir", "Ir", "Ir", "Ir", "Ir", "Ir", "Ir", "Ir", "Ir", "Ir", "Ir", "Ir", "Ir", "Ir", "Ir", "Ir", "Ir", "Ir", "Ir", "Ir", "Ir", "Ir", "Ir", "Ir", "Ir", "Ir", "Ir", "Ir", "Ir", "Ir", "Ir", "Ir", "Ir", "Ir", "Ir", "Ir", "Ir", "Ir", "Ir", "Ir", "Ir", "Ir", "Ir", "Ir", "Ir", "Ir", "Ir", "Ir", "Ir", "Ir", "Ir", "Ir", "Ir", "Ir", "Ir", "Ir", "Ir", "Ir", "Ir", "Ir", "Ir", "Ir", "Ir", "Ir", "Ir", "Ir", "Ir", "Ir", "Ir", "Ir", "Ir"], "cell": [[11.5329, 0.0, 0.0], [0.0, 11.5329, 0.0], [0.0, 0.0, 11.5329]], "positions": [[0.001142, 0.002503, 0.005775], [0.001142, 1.939248, 1.94252], [1.937887, 0.002503, 1.94252], [1.937887, 1.939248, 0.005775], [0.001142, 0.002503, 3.837453], [0.001142, 1.924714, 5.772225], [1.923353, 0.002503, 5.772225], [1.923632, 1.924993, 3.851675], [0.001142, 0.002503, 7.706997], [0.001142, 1.939248, 9.60193], [1.937887, 0.002503, 9.60193], [1.923632, 1.924993, 7.692775], [0.001142, 3.834181, 0.005775], [0.001142, 5.768953, 1.927986], [1.923632, 3.848403, 1.928265], [1.923353, 5.768953, 0.005775], [0.001142, 3.843926, 3.847198], [0.001142, 5.768953, 5.772225], [1.923592, 3.848129, 5.772225], [1.923592, 5.768953, 3.851401], [0.001142, 3.843926, 7.697252], [0.001142, 5.768953, 9.616464], [1.923632, 3.848403, 9.616185], [1.923592, 5.768953, 7.693049], [0.001142, 7.703725, 0.005775], [0.001142, 9.598658, 1.94252], [1.923632, 7.689503, 1.928265], [1.937887, 9.598658, 0.005775], [0.001142, 7.69398, 3.847198], [0.001142, 9.613192, 5.772225], [1.923592, 7.689777, 5.772225], [1.923632, 9.612913, 3.851675], [0.001142, 7.69398, 7.697252], [0.001142, 9.598658, 9.60193], [1.923632, 7.689503, 9.616185], [1.923632, 9.612913, 7.692775], [3.83282, 0.002503, 0.005775], [3.847042, 1.924993, 1.928265], [5.767592, 0.002503, 1.927986], [5.767592, 1.924714, 0.005775], [3.842565, 0.002503, 3.847198], [3.846768, 1.924953, 5.772225], [5.767592, 0.002503, 5.772225], [5.767592, 1.924953, 3.851401], [3.842565, 0.002503, 7.697252], [3.847042, 1.924993, 9.616185], [5.767592, 0.002503, 9.616464], [5.767592, 1.924953, 7.693049], [3.842565, 3.843926, 0.005775], [3.846768, 5.768953, 1.928225], [5.767592, 3.848129, 1.928225], [5.767592, 5.768953, 0.005775], [3.845652, 3.847013, 3.850285], [3.845885, 5.768953, 5.772225], [5.767592, 3.847246, 5.772225], [5.767592, 5.768953, 3.850518], [3.845652, 3.847013, 7.694165], [3.846768, 5.768953, 9.616225], [5.767592, 3.848129, 9.616225], [5.767592, 5.768953, 7.693932], [3.842565, 7.69398, 0.005775], [3.847042, 9.612913, 1.928265], [5.767592, 7.689777, 1.928225], [5.767592, 9.613192, 0.005775], [3.845652, 7.690893, 3.850285], [3.846768, 9.612953, 5.772225], [5.767592, 7.69066, 5.772225], [5.767592, 9.612953, 3.851401], [3.845652, 7.690893, 7.694165], [3.847042, 9.612913, 9.616185], [5.767592, 7.689777, 9.616225], [5.767592, 9.612953, 7.693049], [7.702364, 0.002503, 0.005775], [7.688142, 1.924993, 1.928265], [9.597297, 0.002503, 1.94252], [9.597297, 1.939248, 0.005775], [7.692619, 0.002503, 3.847198], [7.688416, 1.924953, 5.772225], [9.611831, 0.002503, 5.772225], [9.611552, 1.924993, 3.851675], [7.692619, 0.002503, 7.697252], [7.688142, 1.924993, 9.616185], [9.597297, 0.002503, 9.60193], [9.611552, 1.924993, 7.692775], [7.692619, 3.843926, 0.005775], [7.688416, 5.768953, 1.928225], [9.611552, 3.848403, 1.928265], [9.611831, 5.768953, 0.005775], [7.689532, 3.847013, 3.850285], [7.689299, 5.768953, 5.772225], [9.611592, 3.848129, 5.772225], [9.611592, 5.768953, 3.851401], [7.689532, 3.847013, 7.694165], [7.688416, 5.768953, 9.616225], [9.611552, 3.848403, 9.616185], [9.611592, 5.768953, 7.693049], [7.692619, 7.69398, 0.005775], [7.688142, 9.612913, 1.928265], [9.611552, 7.689503, 1.928265], [9.597297, 9.598658, 0.005775], [7.689532, 7.690893, 3.850285], [7.688416, 9.612953, 5.772225], [9.611592, 7.689777, 5.772225], [9.611552, 9.612913, 3.851675], [7.689532, 7.690893, 7.694165], [7.688142, 9.612913, 9.616185], [9.611552, 7.689503, 9.616185], [9.611552, 9.612913, 7.692775]]}}, {"cell": "clean Σ5(210) tilt boundary", "k_mesh": [4, 4, 2], "energy_eV": -1051473.5005912539, "stress_GPa": [[4.3526, 0.0093, -0.1325], [0.0093, 4.9771, -0.5506], [-0.1325, -0.5506, -0.8542]], "total_site_moment_bohr_magnetons": 0.0, "start_made_by": "relaxation in the learned potential PET-OMat", "start_angstrom": {"symbols": ["Ir", "Ir", "Ir", "Ir", "Ir", "Ir", "Ir", "Ir", "Ir", "Ir", "Ir", "Ir", "Ir", "Ir", "Ir", "Ir", "Ir", "Ir", "Ir", "Ir", "Ir", "Ir", "Ir", "Ir", "Ir", "Ir", "Ir", "Ir", "Ir", "Ir", "Ir", "Ir", "Ir", "Ir", "Ir", "Ir", "Ir", "Ir", "Ir", "Ir", "Ir", "Ir", "Ir", "Ir", "Ir", "Ir", "Ir", "Ir", "Ir", "Ir", "Ir", "Ir", "Ir", "Ir", "Ir", "Ir", "Ir", "Ir", "Ir", "Ir", "Ir", "Ir", "Ir", "Ir", "Ir", "Ir", "Ir", "Ir", "Ir", "Ir", "Ir", "Ir", "Ir", "Ir", "Ir", "Ir", "Ir", "Ir", "Ir", "Ir", "Ir", "Ir", "Ir", "Ir", "Ir", "Ir", "Ir", "Ir"], "cell": [[7.6886, 0.0, 0.0], [0.0, 8.596116, 0.0], [1.890114, -0.787977, 19.69206]], "positions": [[5.745089, 3.503248, 15.555771], [5.747424, 0.955729, 16.19717], [3.823644, 2.66085, 17.117439], [3.823365, 0.11737, 18.029207], [5.74536, 1.806899, 18.804414], [9.588914, -0.77176, 19.70333], [1.931605, 1.735617, 0.910186], [3.853599, 3.425146, 1.685393], [3.85332, 0.881667, 2.597161], [1.929541, 2.586787, 3.51743], [1.931875, 0.039269, 4.158829], [3.830864, 1.742707, 14.346239], [5.760221, 3.463011, 13.145209], [1.914911, 0.926556, 12.472252], [3.837182, 2.613787, 11.614304], [3.838353, 0.076797, 10.681749], [1.916332, 1.771258, 9.8573], [3.838612, 3.46572, 9.032851], [3.839782, 0.92873, 8.100296], [5.762053, 2.61596, 7.242348], [1.916743, 0.079505, 6.569391], [3.8461, 1.79981, 5.368361], [7.667239, 7.801306, 15.555771], [7.669574, 5.253787, 16.19717], [5.745794, 6.958908, 17.117439], [5.745515, 4.415428, 18.029207], [7.66751, 6.104957, 18.804414], [3.822464, 3.526299, 19.70333], [3.853755, 6.033675, 0.910186], [5.775749, 7.723204, 1.685393], [5.77547, 5.179725, 2.597161], [3.851691, 6.884845, 3.51743], [3.854025, 4.337327, 4.158829], [5.753014, 6.040765, 14.346239], [7.682371, 7.761069, 13.145209], [3.837061, 5.224614, 12.472252], [5.759332, 6.911845, 11.614304], [5.760503, 4.374855, 10.681749], [3.838482, 6.069316, 9.8573], [5.760762, 7.763778, 9.032851], [5.761932, 5.226788, 8.100296], [7.684203, 6.914018, 7.242348], [3.838893, 4.377563, 6.569391], [5.76825, 6.097868, 5.368361], [1.900789, 3.503248, 15.555771], [1.903124, 0.955729, 16.19717], [7.667944, 2.66085, 17.117439], [7.667665, 0.11737, 18.029207], [1.90106, 1.806899, 18.804414], [5.744614, -0.77176, 19.70333], [5.775905, 1.735617, 0.910186], [7.697899, 3.425146, 1.685393], [7.69762, 0.881667, 2.597161], [5.773841, 2.586787, 3.51743], [5.776175, 0.039269, 4.158829], [7.675164, 1.742707, 14.346239], [1.915921, 3.463011, 13.145209], [5.759211, 0.926556, 12.472252], [7.681482, 2.613787, 11.614304], [7.682653, 0.076797, 10.681749], [5.760632, 1.771258, 9.8573], [7.682912, 3.46572, 9.032851], [7.684082, 0.92873, 8.100296], [1.917753, 2.61596, 7.242348], [5.761043, 0.079505, 6.569391], [7.6904, 1.79981, 5.368361], [3.822939, 7.801306, 15.555771], [3.825274, 5.253787, 16.19717], [1.901494, 6.958908, 17.117439], [1.901215, 4.415428, 18.029207], [3.82321, 6.104957, 18.804414], [7.666764, 3.526299, 19.70333], [7.698055, 6.033675, 0.910186], [1.931449, 7.723204, 1.685393], [1.93117, 5.179725, 2.597161], [7.695991, 6.884845, 3.51743], [7.698325, 4.337327, 4.158829], [1.908714, 6.040765, 14.346239], [3.838071, 7.761069, 13.145209], [7.681361, 5.224614, 12.472252], [1.915032, 6.911845, 11.614304], [1.916203, 4.374855, 10.681749], [7.682782, 6.069316, 9.8573], [1.916462, 7.763778, 9.032851], [1.917632, 5.226788, 8.100296], [3.839903, 6.914018, 7.242348], [7.683193, 4.377563, 6.569391], [1.92395, 6.097868, 5.368361]]}, "relaxed_by_dft_angstrom": {"symbols": ["Ir", "Ir", "Ir", "Ir", "Ir", "Ir", "Ir", "Ir", "Ir", "Ir", "Ir", "Ir", "Ir", "Ir", "Ir", "Ir", "Ir", "Ir", "Ir", "Ir", "Ir", "Ir", "Ir", "Ir", "Ir", "Ir", "Ir", "Ir", "Ir", "Ir", "Ir", "Ir", "Ir", "Ir", "Ir", "Ir", "Ir", "Ir", "Ir", "Ir", "Ir", "Ir", "Ir", "Ir", "Ir", "Ir", "Ir", "Ir", "Ir", "Ir", "Ir", "Ir", "Ir", "Ir", "Ir", "Ir", "Ir", "Ir", "Ir", "Ir", "Ir", "Ir", "Ir", "Ir", "Ir", "Ir", "Ir", "Ir", "Ir", "Ir", "Ir", "Ir", "Ir", "Ir", "Ir", "Ir", "Ir", "Ir", "Ir", "Ir", "Ir", "Ir", "Ir", "Ir", "Ir", "Ir", "Ir", "Ir"], "cell": [[7.6886, 0.0, 0.0], [0.0, 8.596116, 0.0], [1.890114, -0.787977, 19.69206]], "positions": [[5.74507, 3.507151, 15.552543], [5.747005, 0.956034, 16.211395], [3.823816, 2.675228, 17.130633], [3.823173, 0.119091, 18.03017], [5.745044, 1.812595, 18.803664], [9.588914, -0.771759, 19.70333], [1.93192, 1.729922, 0.910936], [3.853791, 3.423425, 1.68443], [3.853148, 0.867288, 2.583967], [1.929959, 2.586482, 3.503205], [1.931894, 0.035366, 4.162057], [3.831095, 1.735178, 14.336162], [5.760134, 3.450643, 13.148311], [1.9144, 0.919624, 12.457436], [3.837119, 2.622709, 11.604818], [3.838188, 0.066675, 10.683471], [1.916332, 1.771258, 9.8573], [3.838776, 3.475842, 9.031129], [3.839846, 0.919807, 8.109782], [5.762564, 2.622892, 7.257164], [1.91683, 0.091873, 6.566289], [3.84587, 1.807338, 5.378438], [7.66722, 7.805209, 15.552543], [7.669155, 5.254092, 16.211395], [5.745966, 6.973286, 17.130633], [5.745323, 4.417149, 18.03017], [7.667194, 6.110653, 18.803664], [3.822464, 3.526299, 19.70333], [3.85407, 6.02798, 0.910936], [5.775941, 7.721483, 1.68443], [5.775298, 5.165346, 2.583967], [3.852109, 6.88454, 3.503205], [3.854044, 4.333424, 4.162057], [5.753245, 6.033236, 14.336162], [7.682284, 7.748701, 13.148311], [3.83655, 5.217682, 12.457436], [5.759269, 6.920767, 11.604818], [5.760338, 4.364733, 10.683471], [3.838482, 6.069316, 9.8573], [5.760926, 7.7739, 9.031129], [5.761996, 5.217865, 8.109782], [7.684714, 6.92095, 7.257164], [3.83898, 4.389931, 6.566289], [5.76802, 6.105396, 5.378438], [1.90077, 3.507151, 15.552543], [1.902705, 0.956034, 16.211395], [7.668116, 2.675228, 17.130633], [7.667473, 0.119091, 18.03017], [1.900744, 1.812595, 18.803664], [5.744614, -0.771759, 19.70333], [5.77622, 1.729922, 0.910936], [7.698091, 3.423425, 1.68443], [7.697448, 0.867288, 2.583967], [5.774259, 2.586482, 3.503205], [5.776194, 0.035366, 4.162057], [7.675395, 1.735178, 14.336162], [1.915834, 3.450643, 13.148311], [5.7587, 0.919624, 12.457436], [7.681419, 2.622709, 11.604818], [7.682488, 0.066675, 10.683471], [5.760632, 1.771258, 9.8573], [7.683076, 3.475842, 9.031129], [7.684146, 0.919807, 8.109782], [1.918264, 2.622892, 7.257164], [5.76113, 0.091873, 6.566289], [7.69017, 1.807338, 5.378438], [3.82292, 7.805209, 15.552543], [3.824855, 5.254092, 16.211395], [1.901666, 6.973286, 17.130633], [1.901023, 4.417149, 18.03017], [3.822894, 6.110653, 18.803664], [7.666764, 3.526299, 19.70333], [7.69837, 6.02798, 0.910936], [1.931641, 7.721483, 1.68443], [1.930998, 5.165346, 2.583967], [7.696409, 6.88454, 3.503205], [7.698344, 4.333424, 4.162057], [1.908945, 6.033236, 14.336162], [3.837984, 7.748701, 13.148311], [7.68085, 5.217682, 12.457436], [1.914969, 6.920767, 11.604818], [1.916038, 4.364733, 10.683471], [7.682782, 6.069316, 9.8573], [1.916626, 7.7739, 9.031129], [1.917696, 5.217865, 8.109782], [3.840414, 6.92095, 7.257164], [7.68328, 4.389931, 6.566289], [1.92372, 6.105396, 5.378438]]}}, {"cell": "Σ5(210) tilt boundary with one Pd", "site": "in place of one Ir, 0.0 Å from site 3, 12 neighbours at 2.83–2.93 Å and the next at 3.84", "energy_from_the_grain_eV": -0.582, "k_mesh": [4, 4, 2], "energy_eV": -1046510.6407753136, "stress_GPa": [[4.0193, 0.0077, -0.1375], [0.0077, 4.6066, -0.463], [-0.1375, -0.463, -1.3001]], "total_site_moment_bohr_magnetons": 0.0, "start_made_by": "relaxation in the learned potential PET-OMat", "start_angstrom": {"symbols": ["Ir", "Ir", "Ir", "Ir", "Ir", "Ir", "Ir", "Ir", "Ir", "Ir", "Ir", "Ir", "Ir", "Ir", "Ir", "Ir", "Ir", "Ir", "Ir", "Ir", "Ir", "Ir", "Ir", "Ir", "Ir", "Ir", "Ir", "Ir", "Ir", "Ir", "Ir", "Ir", "Ir", "Ir", "Ir", "Ir", "Ir", "Ir", "Ir", "Ir", "Ir", "Ir", "Ir", "Ir", "Ir", "Ir", "Ir", "Ir", "Ir", "Ir", "Ir", "Ir", "Ir", "Ir", "Ir", "Ir", "Ir", "Ir", "Ir", "Ir", "Ir", "Ir", "Ir", "Ir", "Ir", "Ir", "Ir", "Ir", "Ir", "Ir", "Ir", "Ir", "Ir", "Ir", "Ir", "Ir", "Ir", "Ir", "Ir", "Ir", "Ir", "Ir", "Ir", "Ir", "Ir", "Ir", "Ir", "Pd"], "cell": [[7.6886, 0.0, 0.0], [0.0, 8.596116, 0.0], [1.890114, -0.787977, 19.69206]], "positions": [[5.745836, 3.519003, 15.555882], [5.748769, 0.966486, 16.217177], [3.825364, 2.686442, 17.136968], [3.82498, 0.13148, 18.033616], [5.747604, 1.823105, 18.807311], [9.589645, -0.759761, 19.709028], [1.933726, 1.741307, 0.914683], [3.855258, 3.437958, 1.685479], [3.857621, 0.885817, 2.592405], [1.931452, 2.614255, 3.508346], [1.933102, 0.069475, 4.16646], [3.830363, 1.736275, 14.337577], [5.757607, 3.438236, 13.154828], [1.912346, 0.908625, 12.468491], [3.83583, 2.609675, 11.613887], [3.837103, 0.055466, 10.68946], [1.914252, 1.759357, 9.865363], [3.837275, 3.466365, 9.044106], [3.840072, 0.914639, 8.113638], [5.760533, 2.614821, 7.272357], [1.914868, 0.095681, 6.570655], [3.845663, 1.809412, 5.379259], [7.669005, 7.817056, 15.5568], [7.670949, 5.264577, 16.217468], [5.746941, 6.984428, 17.135868], [5.747631, 4.429358, 18.03085], [7.668671, 6.122907, 18.804983], [3.82405, 3.533955, 19.698164], [3.853188, 6.040315, 0.907968], [5.777978, 7.735604, 1.6852], [5.776821, 5.173294, 2.579753], [3.869729, 6.906808, 3.465755], [3.867978, 4.3506, 4.168203], [5.752226, 6.036049, 14.340488], [7.681468, 7.738581, 13.153966], [3.834846, 5.207639, 12.473263], [5.757349, 6.908968, 11.619422], [5.758461, 4.353693, 10.694211], [3.834784, 6.057135, 9.873682], [5.758914, 7.764406, 9.044991], [5.760423, 5.206167, 8.122261], [7.67083, 6.920966, 7.306941], [3.849284, 4.377771, 6.569429], [5.766999, 6.112, 5.380639], [1.903354, 3.521089, 15.555992], [1.904324, 0.967099, 16.217132], [7.669969, 2.685667, 17.133495], [7.669289, 0.131084, 18.032412], [1.901753, 1.823082, 18.80729], [5.746898, -0.759753, 19.709078], [5.777952, 1.743989, 0.908299], [7.700319, 3.438041, 1.68517], [7.69652, 0.885741, 2.592306], [5.775916, 2.599949, 3.50283], [5.777807, 0.050611, 4.167863], [7.674691, 1.736529, 14.339261], [1.913445, 3.4343, 13.153952], [5.757027, 0.909245, 12.469991], [7.67913, 2.609664, 11.613958], [7.679495, 0.055339, 10.689066], [5.758742, 1.760533, 9.872033], [7.681067, 3.46654, 9.0435], [7.680273, 0.914632, 8.113316], [1.916528, 2.627769, 7.26802], [5.758665, 0.077401, 6.571434], [7.68947, 1.80867, 5.379045], [3.824376, 7.817887, 15.557393], [3.826475, 5.265243, 16.217148], [1.904074, 6.98454, 17.136413], [1.902334, 4.429636, 18.031879], [3.824853, 6.124552, 18.809509], [7.668177, 3.5376, 19.704266], [7.702563, 6.040308, 0.907827], [1.93323, 7.729565, 1.703509], [1.932622, 5.158142, 2.568625], [7.682233, 6.906824, 3.465673], [7.686153, 4.350332, 4.168308], [1.90842, 6.036012, 14.340272], [3.833878, 7.738632, 13.154288], [7.678813, 5.207551, 12.47352], [1.913178, 6.911988, 11.612599], [1.914037, 4.351141, 10.701394], [7.682422, 6.057229, 9.873726], [1.914674, 7.758486, 9.027404], [1.915897, 5.18927, 8.137835], [3.849647, 6.92089, 7.307192], [7.66919, 4.378041, 6.569314], [1.923172, 6.098455, 5.374938]]}, "relaxed_by_dft_angstrom": {"symbols": ["Ir", "Ir", "Ir", "Ir", "Ir", "Ir", "Ir", "Ir", "Ir", "Ir", "Ir", "Ir", "Ir", "Ir", "Ir", "Ir", "Ir", "Ir", "Ir", "Ir", "Ir", "Ir", "Ir", "Ir", "Ir", "Ir", "Ir", "Ir", "Ir", "Ir", "Ir", "Ir", "Ir", "Ir", "Ir", "Ir", "Ir", "Ir", "Ir", "Ir", "Ir", "Ir", "Ir", "Ir", "Ir", "Ir", "Ir", "Ir", "Ir", "Ir", "Ir", "Ir", "Ir", "Ir", "Ir", "Ir", "Ir", "Ir", "Ir", "Ir", "Ir", "Ir", "Ir", "Ir", "Ir", "Ir", "Ir", "Ir", "Ir", "Ir", "Ir", "Ir", "Ir", "Ir", "Ir", "Ir", "Ir", "Ir", "Ir", "Ir", "Ir", "Ir", "Ir", "Ir", "Ir", "Ir", "Ir", "Pd"], "cell": [[7.6886, 0.0, 0.0], [0.0, 8.596116, 0.0], [1.890114, -0.787977, 19.69206]], "positions": [[5.745261, 3.520196, 15.558012], [5.746708, 0.967402, 16.216652], [3.823324, 2.690496, 17.13858], [3.823664, 0.135824, 18.033914], [5.746015, 1.826097, 18.808233], [9.588383, -0.757465, 19.708978], [1.932192, 1.744936, 0.915566], [3.852903, 3.441895, 1.686443], [3.856636, 0.888155, 2.59033], [1.930053, 2.614625, 3.507475], [1.932279, 0.078188, 4.166783], [3.82933, 1.730561, 14.328947], [5.758855, 3.436763, 13.15754], [1.913379, 0.908239, 12.468806], [3.837488, 2.607398, 11.616234], [3.839081, 0.052388, 10.690348], [1.915583, 1.755627, 9.864708], [3.837294, 3.46238, 9.044155], [3.84088, 0.911503, 8.116072], [5.761846, 2.615538, 7.268013], [1.916272, 0.089802, 6.569727], [3.846601, 1.801092, 5.373762], [7.668566, 7.817895, 15.558146], [7.668545, 5.265979, 16.216044], [5.745152, 6.987578, 17.137881], [5.746726, 4.432507, 18.032016], [7.667237, 6.124779, 18.807459], [3.822967, 3.538071, 19.699966], [3.851395, 6.043804, 0.91005], [5.776303, 7.740259, 1.690434], [5.775275, 5.178491, 2.578111], [3.870822, 6.906611, 3.467456], [3.871971, 4.349135, 4.171713], [5.75366, 6.033569, 14.336131], [7.681757, 7.737634, 13.154955], [3.837649, 5.206052, 12.470948], [5.758914, 6.907433, 11.616831], [5.759762, 4.351396, 10.694939], [3.834666, 6.054641, 9.871722], [5.759905, 7.75961, 9.04106], [5.761595, 5.203359, 8.128635], [7.669729, 6.916108, 7.304953], [3.85445, 4.372434, 6.569795], [5.768781, 6.117915, 5.379202], [1.901236, 3.523596, 15.557927], [1.90335, 0.968248, 16.217153], [7.669029, 2.688784, 17.135726], [7.66764, 0.134937, 18.032143], [1.900532, 1.82596, 18.808665], [5.745898, -0.757367, 19.709169], [5.776676, 1.749244, 0.90784], [7.699552, 3.441614, 1.686351], [7.694542, 0.887984, 2.59079], [5.774711, 2.603233, 3.502731], [5.77614, 0.057626, 4.167068], [7.678103, 1.731879, 14.333091], [1.915565, 3.433047, 13.155455], [5.758517, 0.908943, 12.468965], [7.67977, 2.607657, 11.616515], [7.680351, 0.052383, 10.689394], [5.760043, 1.759182, 9.870206], [7.68316, 3.462657, 9.044009], [7.682004, 0.911631, 8.116152], [1.917782, 2.622389, 7.263521], [5.760668, 0.079581, 6.573355], [7.690809, 1.800991, 5.373423], [3.822686, 7.819631, 15.557981], [3.825604, 5.266744, 16.217013], [1.903142, 6.986686, 17.138069], [1.900318, 4.433106, 18.033753], [3.823551, 6.126681, 18.812235], [7.667049, 3.542231, 19.705402], [7.701697, 6.043813, 0.909886], [1.93195, 7.732443, 1.704537], [1.931159, 5.164259, 2.581367], [7.678317, 6.906555, 3.467806], [7.679662, 4.349351, 4.171392], [1.909353, 6.033422, 14.338697], [3.836917, 7.73591, 13.154899], [7.678523, 5.20613, 12.471837], [1.914093, 6.908436, 11.613948], [1.915292, 4.347722, 10.701425], [7.685295, 6.054672, 9.871925], [1.916188, 7.754767, 9.029524], [1.917212, 5.187978, 8.130412], [3.854175, 6.916043, 7.304676], [7.667873, 4.372213, 6.56943], [1.924858, 6.096047, 5.362165]]}}, {"cell": "Σ5(210) tilt boundary with one Pd", "site": "in place of one Ir, 0.1 Å from site 4, 11 neighbours at 2.66–2.84 Å and the next at 3.67", "energy_from_the_grain_eV": -0.218, "k_mesh": [4, 4, 2], "energy_eV": -1046510.2777501771, "stress_GPa": [[4.1042, 0.013, -0.1225], [0.013, 4.6831, -0.2117], [-0.1225, -0.2117, -0.9576]], "total_site_moment_bohr_magnetons": 0.0, "start_made_by": "relaxation in the learned potential PET-OMat", "start_angstrom": {"symbols": ["Ir", "Ir", "Ir", "Ir", "Ir", "Ir", "Ir", "Ir", "Ir", "Ir", "Ir", "Ir", "Ir", "Ir", "Ir", "Ir", "Ir", "Ir", "Ir", "Ir", "Ir", "Ir", "Ir", "Ir", "Ir", "Ir", "Ir", "Ir", "Ir", "Ir", "Ir", "Ir", "Ir", "Ir", "Ir", "Ir", "Ir", "Ir", "Ir", "Ir", "Ir", "Ir", "Ir", "Ir", "Ir", "Pd", "Ir", "Ir", "Ir", "Ir", "Ir", "Ir", "Ir", "Ir", "Ir", "Ir", "Ir", "Ir", "Ir", "Ir", "Ir", "Ir", "Ir", "Ir", "Ir", "Ir", "Ir", "Ir", "Ir", "Ir", "Ir", "Ir", "Ir", "Ir", "Ir", "Ir", "Ir", "Ir", "Ir", "Ir", "Ir", "Ir", "Ir", "Ir", "Ir", "Ir", "Ir", "Ir"], "cell": [[7.6886, 0.0, 0.0], [0.0, 8.596116, 0.0], [1.890114, -0.787977, 19.69206]], "positions": [[5.747876, 3.462022, 15.56334], [5.748477, 0.927035, 16.211103], [3.818287, 2.654828, 17.14328], [3.827349, 0.082014, 18.034523], [5.747479, 1.778859, 18.804058], [9.590845, -0.795915, 19.698789], [1.934703, 1.701028, 0.916391], [3.856214, 3.394575, 1.688491], [3.855569, 0.844507, 2.594769], [1.933331, 2.564909, 3.514583], [1.933646, 0.006348, 4.167931], [3.877236, 1.778206, 14.294752], [5.757032, 3.498353, 13.150144], [1.912229, 0.952345, 12.458977], [3.834089, 2.662259, 11.6041], [3.83493, 0.106737, 10.681675], [1.91383, 1.812046, 9.860173], [3.837234, 3.518106, 9.033513], [3.83719, 0.957716, 8.109263], [5.760215, 2.657741, 7.261491], [1.913147, 0.131202, 6.571081], [3.843351, 1.815818, 5.399853], [7.630777, 7.736414, 15.562799], [7.662471, 5.219534, 16.226261], [5.748255, 6.939722, 17.15886], [5.747701, 4.371862, 18.033761], [7.671487, 6.072736, 18.813534], [3.822717, 3.494722, 19.714908], [3.856543, 5.997736, 0.918374], [5.774966, 7.695223, 1.685177], [5.776084, 5.142342, 2.592011], [3.854639, 6.863066, 3.509897], [3.856796, 4.303617, 4.169618], [5.751004, 6.038764, 14.361846], [7.685232, 7.815729, 13.163454], [3.834308, 5.261504, 12.471855], [5.75722, 6.963665, 11.612759], [5.757577, 4.40822, 10.690416], [3.836125, 6.109433, 9.871752], [5.758478, 7.813862, 9.03443], [5.759703, 5.254874, 8.114676], [7.682171, 6.953543, 7.26459], [3.835176, 4.43363, 6.57139], [5.766294, 6.114739, 5.398729], [1.90254, 3.517513, 15.551255], [1.904993, 0.916755, 16.113049], [7.677429, 2.654126, 17.143339], [7.666974, 0.081517, 18.03534], [1.903116, 1.781701, 18.826927], [5.746507, -0.794898, 19.7095], [5.778564, 1.70112, 0.916578], [7.700458, 3.394572, 1.696362], [7.700066, 0.841412, 2.588451], [5.775955, 2.565104, 3.514622], [5.78019, 0.006908, 4.167693], [7.6293, 1.778859, 14.297437], [1.913082, 3.476169, 13.155297], [5.756659, 0.951229, 12.443032], [7.679983, 2.662321, 11.604293], [7.680757, 0.106768, 10.682058], [5.757806, 1.810432, 9.857627], [7.679359, 3.517546, 9.035034], [7.681626, 0.95774, 8.109824], [1.915587, 2.657614, 7.263282], [5.758099, 0.130505, 6.570802], [7.687945, 1.816379, 5.399791], [3.864754, 7.734865, 15.562782], [3.835434, 5.218698, 16.225934], [1.904017, 6.93434, 17.129493], [1.903153, 4.376618, 18.040698], [3.823403, 6.072688, 18.813513], [7.670427, 3.494913, 19.715185], [7.700848, 6.00006, 0.925918], [1.937656, 7.695225, 1.685133], [1.935315, 5.14226, 2.591722], [7.698856, 6.864742, 3.512288], [7.701452, 4.30726, 4.166326], [1.906912, 6.03202, 14.384509], [3.829581, 7.815806, 13.162882], [7.678178, 5.261582, 12.472188], [1.912753, 6.965358, 11.610541], [1.913556, 4.407224, 10.693293], [7.679887, 6.109296, 9.871901], [1.914005, 7.812345, 9.033088], [1.914817, 5.253667, 8.118204], [3.837873, 6.954391, 7.264641], [7.680484, 4.431258, 6.57106], [1.920553, 6.114248, 5.399488]]}, "relaxed_by_dft_angstrom": {"symbols": ["Ir", "Ir", "Ir", "Ir", "Ir", "Ir", "Ir", "Ir", "Ir", "Ir", "Ir", "Ir", "Ir", "Ir", "Ir", "Ir", "Ir", "Ir", "Ir", "Ir", "Ir", "Ir", "Ir", "Ir", "Ir", "Ir", "Ir", "Ir", "Ir", "Ir", "Ir", "Ir", "Ir", "Ir", "Ir", "Ir", "Ir", "Ir", "Ir", "Ir", "Ir", "Ir", "Ir", "Ir", "Ir", "Pd", "Ir", "Ir", "Ir", "Ir", "Ir", "Ir", "Ir", "Ir", "Ir", "Ir", "Ir", "Ir", "Ir", "Ir", "Ir", "Ir", "Ir", "Ir", "Ir", "Ir", "Ir", "Ir", "Ir", "Ir", "Ir", "Ir", "Ir", "Ir", "Ir", "Ir", "Ir", "Ir", "Ir", "Ir", "Ir", "Ir", "Ir", "Ir", "Ir", "Ir", "Ir", "Ir"], "cell": [[7.6886, 0.0, 0.0], [0.0, 8.596116, 0.0], [1.890114, -0.787977, 19.69206]], "positions": [[5.746698, 3.455822, 15.566823], [5.74717, 0.918512, 16.212695], [3.817614, 2.646432, 17.139417], [3.826677, 0.070086, 18.029947], [5.745548, 1.773424, 18.808143], [9.589704, -0.8037, 19.701638], [1.930764, 1.693059, 0.911437], [3.85449, 3.385643, 1.685706], [3.853874, 0.839568, 2.591933], [1.932722, 2.558454, 3.513913], [1.933807, -0.003205, 4.168925], [3.881065, 1.789341, 14.303669], [5.758956, 3.505593, 13.149044], [1.913914, 0.96112, 12.457683], [3.836876, 2.671552, 11.602475], [3.836923, 0.116758, 10.679948], [1.915926, 1.821953, 9.859543], [3.839054, 3.526841, 9.032729], [3.838343, 0.96787, 8.103135], [5.761174, 2.665343, 7.261993], [1.914269, 0.141028, 6.570898], [3.84445, 1.817865, 5.404874], [7.622582, 7.71903, 15.562596], [7.664526, 5.211005, 16.221454], [5.746767, 6.929555, 17.160804], [5.746046, 4.360785, 18.031729], [7.669431, 6.060719, 18.813319], [3.822746, 3.488186, 19.716045], [3.854923, 5.989778, 0.91853], [5.772876, 7.687989, 1.682629], [5.774469, 5.137922, 2.593932], [3.85303, 6.8556, 3.5118], [3.854813, 4.294425, 4.171809], [5.75088, 6.032621, 14.382073], [7.692076, 7.831657, 13.164594], [3.835089, 5.26908, 12.470953], [5.758706, 6.97398, 11.612273], [5.759225, 4.420342, 10.690152], [3.837669, 6.119994, 9.871039], [5.759865, 7.823426, 9.032345], [5.761539, 5.264371, 8.112905], [7.684021, 6.961248, 7.263856], [3.838832, 4.442409, 6.572442], [5.768865, 6.118277, 5.402717], [1.900802, 3.507228, 15.55325], [1.904607, 0.905235, 16.124701], [7.675694, 2.645589, 17.139342], [7.665241, 0.069941, 18.030675], [1.901373, 1.770973, 18.82356], [5.745132, -0.800374, 19.709535], [5.778963, 1.693132, 0.911772], [7.698829, 3.388414, 1.696733], [7.698431, 0.834998, 2.586331], [5.77284, 2.559514, 3.514218], [5.776963, -0.001186, 4.168377], [7.626538, 1.791514, 14.308764], [1.915098, 3.488651, 13.15141], [5.758115, 0.959336, 12.445335], [7.67983, 2.671744, 11.601895], [7.682133, 0.116917, 10.680385], [5.759044, 1.819613, 9.857632], [7.681109, 3.525496, 9.03478], [7.683704, 0.968676, 8.105721], [1.917818, 2.66546, 7.262958], [5.761748, 0.139594, 6.571001], [7.688629, 1.821144, 5.409056], [3.870595, 7.717506, 15.562954], [3.830065, 5.209977, 16.220644], [1.902275, 6.928033, 17.126281], [1.901703, 4.369211, 18.041399], [3.822298, 6.060658, 18.813022], [7.667831, 3.487862, 19.716146], [7.699218, 5.99207, 0.923914], [1.936327, 7.688525, 1.682608], [1.933583, 5.138076, 2.593705], [7.696544, 6.858684, 3.513264], [7.700484, 4.29842, 4.167836], [1.907349, 6.029223, 14.383184], [3.827133, 7.830746, 13.163966], [7.680815, 5.269359, 12.471901], [1.914001, 6.974208, 11.608926], [1.915324, 4.418471, 10.689148], [7.681436, 6.11984, 9.872029], [1.915867, 7.820623, 9.031995], [1.916046, 5.263666, 8.113853], [3.839259, 6.961636, 7.263123], [7.681084, 4.440318, 6.572404], [1.920016, 6.115454, 5.399462]]}}, {"cell": "Σ5(210) tilt boundary with one Pd", "site": "in place of one Ir, 0.1 Å from site 5, 11 neighbours at 2.65–2.87 Å and the next at 3.65", "energy_from_the_grain_eV": -0.171, "k_mesh": [4, 4, 2], "energy_eV": -1046510.2314030649, "stress_GPa": [[4.1499, 0.0089, -0.1231], [0.0089, 4.6655, -0.5934], [-0.1231, -0.5934, -0.9888]], "total_site_moment_bohr_magnetons": 0.0, "start_made_by": "relaxation in the learned potential PET-OMat", "start_angstrom": {"symbols": ["Ir", "Ir", "Ir", "Ir", "Ir", "Ir", "Ir", "Ir", "Ir", "Ir", "Ir", "Ir", "Ir", "Ir", "Ir", "Ir", "Ir", "Ir", "Ir", "Ir", "Ir", "Ir", "Ir", "Ir", "Ir", "Ir", "Ir", "Ir", "Ir", "Ir", "Ir", "Ir", "Ir", "Ir", "Ir", "Ir", "Ir", "Ir", "Ir", "Ir", "Ir", "Ir", "Ir", "Ir", "Ir", "Ir", "Ir", "Ir", "Ir", "Ir", "Ir", "Ir", "Ir", "Ir", "Ir", "Ir", "Ir", "Ir", "Ir", "Ir", "Ir", "Ir", "Ir", "Pd", "Ir", "Ir", "Ir", "Ir", "Ir", "Ir", "Ir", "Ir", "Ir", "Ir", "Ir", "Ir", "Ir", "Ir", "Ir", "Ir", "Ir", "Ir", "Ir", "Ir", "Ir", "Ir", "Ir", "Ir"], "cell": [[7.6886, 0.0, 0.0], [0.0, 8.596116, 0.0], [1.890114, -0.787977, 19.69206]], "positions": [[5.746806, 3.469718, 15.559324], [5.748717, 0.927974, 16.219699], [3.825447, 2.644431, 17.135224], [3.825081, 0.082706, 18.033716], [5.746795, 1.776766, 18.807488], [9.589609, -0.807471, 19.709629], [1.933876, 1.692545, 0.91155], [3.855392, 3.389248, 1.682757], [3.855128, 0.835971, 2.587211], [1.932271, 2.561412, 3.503906], [1.934443, 0.013788, 4.165937], [3.82802, 1.740849, 14.365483], [5.757411, 3.499039, 13.157144], [1.912636, 0.963039, 12.47448], [3.834801, 2.668119, 11.606655], [3.834219, 0.119246, 10.691018], [1.913853, 1.812772, 9.892622], [3.83854, 3.528346, 9.034649], [3.826602, 0.961857, 8.116209], [5.760144, 2.66582, 7.260052], [1.913684, 0.098461, 6.565111], [3.886228, 1.763937, 5.33117], [7.668499, 7.767493, 15.559416], [7.670648, 5.226136, 16.218578], [5.747856, 6.940122, 17.135168], [5.747493, 4.382106, 18.033268], [7.669367, 6.074648, 18.811393], [3.824188, 3.493586, 19.708327], [3.856477, 5.991755, 0.921088], [5.778131, 7.683722, 1.69214], [5.777599, 5.129424, 2.593429], [3.853781, 6.846983, 3.516259], [3.852339, 4.273141, 4.179457], [5.751321, 6.040904, 14.36031], [7.678995, 7.799311, 13.156416], [3.839062, 5.257353, 12.459137], [5.757321, 6.966616, 11.611766], [5.757881, 4.409235, 10.686256], [3.835638, 6.122625, 9.870592], [5.7589, 7.836829, 9.036799], [5.760141, 5.27149, 8.132795], [7.674075, 6.971018, 7.274742], [3.87077, 4.475643, 6.574392], [5.764625, 6.120841, 5.406893], [1.902626, 3.470046, 15.55735], [1.90432, 0.928208, 16.220909], [7.670071, 2.644583, 17.134834], [7.669399, 0.082713, 18.032529], [1.902927, 1.776771, 18.807501], [5.747188, -0.807462, 19.709471], [5.778361, 1.693677, 0.908988], [7.700839, 3.389116, 1.683155], [7.69957, 0.835503, 2.587746], [5.777356, 2.563947, 3.487746], [5.777472, -0.004815, 4.166887], [7.674584, 1.740867, 14.365036], [1.913531, 3.506581, 13.153298], [5.75664, 0.961126, 12.463711], [7.679888, 2.667932, 11.607385], [7.682268, 0.119182, 10.691266], [5.758366, 1.820585, 9.861308], [7.67761, 3.528903, 9.036132], [7.693509, 0.963199, 8.11627], [1.917237, 2.686831, 7.144521], [5.759537, 0.150926, 6.578657], [7.650158, 1.762966, 5.33612], [3.825321, 7.767727, 15.560041], [3.826717, 5.226432, 16.219133], [1.903416, 6.940091, 17.134586], [1.902821, 4.381822, 18.032431], [3.824802, 6.075083, 18.812945], [7.668453, 3.492554, 19.709228], [7.700323, 5.991584, 0.920895], [1.933639, 7.682875, 1.692208], [1.933356, 5.126485, 2.59205], [7.698378, 6.846799, 3.516388], [7.705886, 4.273362, 4.179799], [1.907061, 6.041673, 14.360528], [3.836196, 7.799382, 13.156495], [7.674407, 5.257237, 12.459508], [1.913006, 6.961727, 11.618765], [1.913849, 4.407479, 10.673958], [7.68097, 6.122559, 9.870771], [1.913972, 7.830761, 9.040014], [1.915495, 5.272966, 8.109288], [3.846813, 6.972269, 7.274822], [7.64686, 4.473249, 6.573829], [1.92085, 6.130889, 5.427663]]}, "relaxed_by_dft_angstrom": {"symbols": ["Ir", "Ir", "Ir", "Ir", "Ir", "Ir", "Ir", "Ir", "Ir", "Ir", "Ir", "Ir", "Ir", "Ir", "Ir", "Ir", "Ir", "Ir", "Ir", "Ir", "Ir", "Ir", "Ir", "Ir", "Ir", "Ir", "Ir", "Ir", "Ir", "Ir", "Ir", "Ir", "Ir", "Ir", "Ir", "Ir", "Ir", "Ir", "Ir", "Ir", "Ir", "Ir", "Ir", "Ir", "Ir", "Ir", "Ir", "Ir", "Ir", "Ir", "Ir", "Ir", "Ir", "Ir", "Ir", "Ir", "Ir", "Ir", "Ir", "Ir", "Ir", "Ir", "Ir", "Pd", "Ir", "Ir", "Ir", "Ir", "Ir", "Ir", "Ir", "Ir", "Ir", "Ir", "Ir", "Ir", "Ir", "Ir", "Ir", "Ir", "Ir", "Ir", "Ir", "Ir", "Ir", "Ir", "Ir", "Ir"], "cell": [[7.6886, 0.0, 0.0], [0.0, 8.596116, 0.0], [1.890114, -0.787977, 19.69206]], "positions": [[5.746263, 3.461291, 15.559859], [5.747738, 0.922579, 16.218375], [3.824872, 2.638861, 17.134023], [3.823894, 0.07508, 18.034509], [5.745485, 1.769595, 18.804691], [9.589104, -0.811912, 19.710013], [1.932995, 1.687378, 0.911104], [3.854375, 3.384762, 1.682188], [3.853711, 0.832608, 2.586308], [1.93106, 2.556761, 3.507198], [1.933433, 0.006648, 4.163376], [3.827855, 1.740416, 14.37504], [5.759111, 3.505764, 13.155962], [1.913669, 0.968766, 12.469494], [3.83364, 2.675839, 11.599986], [3.835453, 0.126454, 10.691267], [1.914814, 1.819178, 9.887449], [3.843381, 3.536134, 9.030993], [3.828988, 0.970769, 8.110875], [5.761078, 2.669827, 7.255747], [1.914818, 0.108638, 6.569682], [3.88857, 1.750778, 5.334344], [7.668517, 7.757782, 15.561432], [7.668879, 5.219803, 16.219771], [5.746628, 6.936065, 17.135821], [5.746353, 4.374935, 18.033162], [7.667996, 6.06801, 18.81163], [3.823272, 3.488545, 19.709913], [3.855432, 5.985196, 0.91981], [5.776635, 7.676962, 1.693685], [5.776247, 5.126278, 2.596625], [3.8532, 6.843194, 3.515688], [3.847397, 4.264369, 4.181234], [5.751574, 6.039589, 14.364694], [7.680387, 7.805858, 13.158714], [3.838455, 5.260866, 12.45748], [5.758485, 6.9709, 11.61332], [5.758993, 4.416439, 10.684032], [3.837711, 6.131652, 9.870102], [5.760101, 7.844635, 9.03883], [5.761249, 5.281606, 8.127709], [7.679188, 6.975495, 7.271614], [3.874228, 4.484128, 6.570823], [5.7655, 6.143234, 5.425414], [1.90179, 3.46091, 15.558965], [1.903031, 0.92278, 16.219449], [7.668536, 2.640213, 17.134249], [7.668325, 0.075134, 18.033174], [1.901937, 1.769793, 18.804932], [5.746073, -0.811835, 19.709739], [5.777075, 1.688857, 0.907781], [7.699358, 3.384334, 1.682063], [7.698702, 0.832169, 2.58651], [5.775759, 2.562073, 3.491798], [5.776822, 0.003753, 4.164341], [7.675381, 1.740569, 14.372246], [1.915265, 3.514212, 13.154017], [5.757742, 0.968764, 12.46016], [7.683092, 2.675795, 11.600762], [7.682942, 0.126672, 10.691382], [5.759331, 1.823911, 9.864048], [7.675836, 3.536146, 9.031848], [7.693189, 0.972191, 8.110649], [1.919032, 2.698389, 7.154312], [5.760946, 0.14242, 6.581359], [7.64917, 1.75058, 5.340379], [3.823728, 7.758918, 15.562057], [3.826097, 5.219789, 16.218873], [1.90236, 6.934458, 17.134899], [1.901646, 4.374745, 18.032446], [3.823846, 6.067918, 18.81182], [7.667777, 3.487105, 19.709726], [7.698727, 5.985148, 0.919742], [1.932561, 7.676989, 1.691288], [1.931913, 5.124007, 2.594], [7.696145, 6.843425, 3.515728], [7.7084, 4.264671, 4.181585], [1.907616, 6.044168, 14.368107], [3.838192, 7.805316, 13.158581], [7.677329, 5.261079, 12.458], [1.913948, 6.969195, 11.612982], [1.914994, 4.415762, 10.673496], [7.681266, 6.131451, 9.870257], [1.915389, 7.833307, 9.040372], [1.916698, 5.279279, 8.10316], [3.843433, 6.976439, 7.271045], [7.647005, 4.482124, 6.570491], [1.921721, 6.141064, 5.429016]]}}, {"cell": "clean Σ9(221) tilt boundary", "k_mesh": [4, 4, 2], "energy_eV": -1147066.0286513057, "stress_GPa": [[1.8334, -0.0, -0.0], [-0.0, 0.2645, -0.0], [-0.0, -0.0, -0.5815]], "total_site_moment_bohr_magnetons": 0.0, "start_made_by": "relaxation in the learned potential PET-OMat", "start_angstrom": {"symbols": ["Ir", "Ir", "Ir", "Ir", "Ir", "Ir", "Ir", "Ir", "Ir", "Ir", "Ir", "Ir", "Ir", "Ir", "Ir", "Ir", "Ir", "Ir", "Ir", "Ir", "Ir", "Ir", "Ir", "Ir", "Ir", "Ir", "Ir", "Ir", "Ir", "Ir", "Ir", "Ir", "Ir", "Ir", "Ir", "Ir", "Ir", "Ir", "Ir", "Ir", "Ir", "Ir", "Ir", "Ir", "Ir", "Ir", "Ir", "Ir", "Ir", "Ir", "Ir", "Ir", "Ir", "Ir", "Ir", "Ir", "Ir", "Ir", "Ir", "Ir", "Ir", "Ir", "Ir", "Ir", "Ir", "Ir", "Ir", "Ir", "Ir", "Ir", "Ir", "Ir", "Ir", "Ir", "Ir", "Ir", "Ir", "Ir", "Ir", "Ir", "Ir", "Ir", "Ir", "Ir", "Ir", "Ir", "Ir", "Ir", "Ir", "Ir", "Ir", "Ir", "Ir", "Ir", "Ir", "Ir"], "cell": [[8.154992, 0.0, -0.0], [-0.0, 8.154992, -0.0], [0.0, 0.0, 21.099792]], "positions": [[0.678684, 7.547526, 16.382604], [2.037849, 1.568102, 17.001145], [0.678684, 3.905621, 17.550378], [2.037849, 6.122814, 18.220064], [0.678684, 0.233562, 18.90288], [2.037849, 2.520916, 19.515899], [0.678684, 4.768518, 20.141892], [2.037849, 7.015633, 20.797578], [0.678684, 1.164961, 0.329285], [2.037849, 3.412075, 0.98497], [0.678684, 5.659678, 1.610963], [2.037849, 7.947032, 2.223982], [0.678684, 2.05778, 2.906798], [2.037849, 4.274973, 3.576485], [0.678684, 6.612492, 4.125717], [2.037849, 0.633068, 4.744258], [2.037849, 3.47003, 15.294155], [0.678684, 5.645598, 14.675613], [2.037849, 7.983117, 14.126381], [0.678684, 2.045318, 13.456694], [2.037849, 4.311058, 12.773879], [0.678684, 6.598411, 12.160859], [2.037849, 0.691023, 11.534866], [0.678684, 2.938137, 10.879181], [2.037849, 5.242457, 10.247682], [0.678684, 7.489571, 9.591996], [2.037849, 1.582182, 8.966003], [0.678684, 3.869536, 8.352984], [2.037849, 6.135276, 7.670168], [0.678684, 0.197477, 7.000481], [2.037849, 2.534996, 6.451249], [0.678684, 4.710563, 5.832708], [3.397014, 7.547526, 16.382604], [4.75618, 1.568102, 17.001145], [3.397014, 3.905621, 17.550378], [4.75618, 6.122814, 18.220064], [3.397014, 0.233562, 18.90288], [4.75618, 2.520916, 19.515899], [3.397014, 4.768518, 20.141892], [4.75618, 7.015633, 20.797578], [3.397014, 1.164961, 0.329285], [4.75618, 3.412075, 0.98497], [3.397014, 5.659678, 1.610963], [4.75618, 7.947032, 2.223982], [3.397014, 2.05778, 2.906798], [4.75618, 4.274973, 3.576485], [3.397014, 6.612492, 4.125717], [4.75618, 0.633068, 4.744258], [4.75618, 3.47003, 15.294155], [3.397014, 5.645598, 14.675613], [4.75618, 7.983117, 14.126381], [3.397014, 2.045318, 13.456694], [4.75618, 4.311058, 12.773879], [3.397014, 6.598411, 12.160859], [4.75618, 0.691023, 11.534866], [3.397014, 2.938137, 10.879181], [4.75618, 5.242457, 10.247682], [3.397014, 7.489571, 9.591996], [4.75618, 1.582182, 8.966003], [3.397014, 3.869536, 8.352984], [4.75618, 6.135276, 7.670168], [3.397014, 0.197477, 7.000481], [4.75618, 2.534996, 6.451249], [3.397014, 4.710563, 5.832708], [6.115345, 7.547526, 16.382604], [7.47451, 1.568102, 17.001145], [6.115345, 3.905621, 17.550378], [7.47451, 6.122814, 18.220064], [6.115345, 0.233562, 18.90288], [7.47451, 2.520916, 19.515899], [6.115345, 4.768518, 20.141892], [7.47451, 7.015633, 20.797578], [6.115345, 1.164961, 0.329285], [7.47451, 3.412075, 0.98497], [6.115345, 5.659678, 1.610963], [7.47451, 7.947032, 2.223982], [6.115345, 2.05778, 2.906798], [7.47451, 4.274973, 3.576485], [6.115345, 6.612492, 4.125717], [7.47451, 0.633068, 4.744258], [7.47451, 3.47003, 15.294155], [6.115345, 5.645598, 14.675613], [7.47451, 7.983117, 14.126381], [6.115345, 2.045318, 13.456694], [7.47451, 4.311058, 12.773879], [6.115345, 6.598411, 12.160859], [7.47451, 0.691023, 11.534866], [6.115345, 2.938137, 10.879181], [7.47451, 5.242457, 10.247682], [6.115345, 7.489571, 9.591996], [7.47451, 1.582182, 8.966003], [6.115345, 3.869536, 8.352984], [7.47451, 6.135276, 7.670168], [6.115345, 0.197477, 7.000481], [7.47451, 2.534996, 6.451249], [6.115345, 4.710563, 5.832708]]}, "relaxed_by_dft_angstrom": {"symbols": ["Ir", "Ir", "Ir", "Ir", "Ir", "Ir", "Ir", "Ir", "Ir", "Ir", "Ir", "Ir", "Ir", "Ir", "Ir", "Ir", "Ir", "Ir", "Ir", "Ir", "Ir", "Ir", "Ir", "Ir", "Ir", "Ir", "Ir", "Ir", "Ir", "Ir", "Ir", "Ir", "Ir", "Ir", "Ir", "Ir", "Ir", "Ir", "Ir", "Ir", "Ir", "Ir", "Ir", "Ir", "Ir", "Ir", "Ir", "Ir", "Ir", "Ir", "Ir", "Ir", "Ir", "Ir", "Ir", "Ir", "Ir", "Ir", "Ir", "Ir", "Ir", "Ir", "Ir", "Ir", "Ir", "Ir", "Ir", "Ir", "Ir", "Ir", "Ir", "Ir", "Ir", "Ir", "Ir", "Ir", "Ir", "Ir", "Ir", "Ir", "Ir", "Ir", "Ir", "Ir", "Ir", "Ir", "Ir", "Ir", "Ir", "Ir", "Ir", "Ir", "Ir", "Ir", "Ir", "Ir"], "cell": [[8.154992, 0.0, 0.0], [0.0, 8.154992, 0.0], [0.0, 0.0, 21.099792]], "positions": [[0.678684, 7.545888, 16.38492], [2.037849, 1.570684, 17.001406], [0.678684, 3.912919, 17.555837], [2.037849, 6.133328, 18.237597], [0.678684, 0.245421, 18.905398], [2.037849, 2.519576, 19.513213], [0.678684, 4.77002, 20.144828], [2.037849, 7.016906, 20.796733], [0.678684, 1.163688, 0.330129], [2.037849, 3.410573, 0.982035], [0.678684, 5.661018, 1.613649], [2.037849, 7.935173, 2.221464], [0.678684, 2.047265, 2.889265], [2.037849, 4.267675, 3.571025], [0.678684, 6.609909, 4.125457], [2.037849, 0.634706, 4.741943], [2.037849, 3.468392, 15.291839], [0.678684, 5.64818, 14.675353], [2.037849, 7.990415, 14.120921], [0.678684, 2.055832, 13.439161], [2.037849, 4.322917, 12.77136], [0.678684, 6.597072, 12.163545], [2.037849, 0.692524, 11.531931], [0.678684, 2.93941, 10.880025], [2.037849, 5.241184, 10.246837], [0.678684, 7.488069, 9.594932], [2.037849, 1.583522, 8.963317], [0.678684, 3.857677, 8.355502], [2.037849, 6.124761, 7.687701], [0.678684, 0.190179, 7.005941], [2.037849, 2.532413, 6.45151], [0.678684, 4.712202, 5.835024], [3.397014, 7.545888, 16.38492], [4.75618, 1.570684, 17.001406], [3.397014, 3.912919, 17.555837], [4.75618, 6.133328, 18.237597], [3.397014, 0.245421, 18.905398], [4.75618, 2.519576, 19.513213], [3.397014, 4.77002, 20.144828], [4.75618, 7.016906, 20.796733], [3.397014, 1.163688, 0.330129], [4.75618, 3.410573, 0.982035], [3.397014, 5.661018, 1.613649], [4.75618, 7.935173, 2.221464], [3.397014, 2.047265, 2.889265], [4.75618, 4.267675, 3.571025], [3.397014, 6.609909, 4.125457], [4.75618, 0.634706, 4.741943], [4.75618, 3.468392, 15.291839], [3.397014, 5.64818, 14.675353], [4.75618, 7.990415, 14.120921], [3.397014, 2.055832, 13.439161], [4.75618, 4.322917, 12.77136], [3.397014, 6.597072, 12.163545], [4.75618, 0.692524, 11.531931], [3.397014, 2.93941, 10.880025], [4.75618, 5.241184, 10.246837], [3.397014, 7.488069, 9.594932], [4.75618, 1.583522, 8.963317], [3.397014, 3.857677, 8.355502], [4.75618, 6.124761, 7.687701], [3.397014, 0.190179, 7.005941], [4.75618, 2.532413, 6.45151], [3.397014, 4.712202, 5.835024], [6.115345, 7.545888, 16.38492], [7.47451, 1.570684, 17.001406], [6.115345, 3.912919, 17.555837], [7.47451, 6.133328, 18.237597], [6.115345, 0.245421, 18.905398], [7.47451, 2.519576, 19.513213], [6.115345, 4.77002, 20.144828], [7.47451, 7.016906, 20.796733], [6.115345, 1.163688, 0.330129], [7.47451, 3.410573, 0.982035], [6.115345, 5.661018, 1.613649], [7.47451, 7.935173, 2.221464], [6.115345, 2.047265, 2.889265], [7.47451, 4.267675, 3.571025], [6.115345, 6.609909, 4.125457], [7.47451, 0.634706, 4.741943], [7.47451, 3.468392, 15.291839], [6.115345, 5.64818, 14.675353], [7.47451, 7.990415, 14.120921], [6.115345, 2.055832, 13.439161], [7.47451, 4.322917, 12.77136], [6.115345, 6.597072, 12.163545], [7.47451, 0.692524, 11.531931], [6.115345, 2.93941, 10.880025], [7.47451, 5.241184, 10.246837], [6.115345, 7.488069, 9.594932], [7.47451, 1.583522, 8.963317], [6.115345, 3.857677, 8.355502], [7.47451, 6.124761, 7.687701], [6.115345, 0.190179, 7.005941], [7.47451, 2.532413, 6.45151], [6.115345, 4.712202, 5.835024]]}}, {"cell": "Σ9(221) tilt boundary with one Pd", "site": "in place of one Ir, 0.1 Å from site 2, with like sites only 2.72 Å apart, 10 neighbours at 2.55–2.76 Å and the next at 3.32", "energy_from_the_grain_eV": -0.275, "k_mesh": [4, 4, 2], "energy_eV": -1142102.8626607375, "stress_GPa": [[1.852, -0.0, -0.0], [-0.0, -0.0154, -0.2633], [-0.0, -0.2633, -0.6061]], "total_site_moment_bohr_magnetons": 0.0, "start_made_by": "relaxation in the learned potential PET-OMat", "start_angstrom": {"symbols": ["Ir", "Ir", "Ir", "Ir", "Ir", "Ir", "Ir", "Ir", "Ir", "Ir", "Ir", "Ir", "Ir", "Ir", "Ir", "Ir", "Ir", "Ir", "Ir", "Ir", "Ir", "Ir", "Ir", "Ir", "Ir", "Ir", "Ir", "Ir", "Ir", "Ir", "Ir", "Ir", "Ir", "Ir", "Ir", "Ir", "Ir", "Ir", "Ir", "Ir", "Ir", "Ir", "Ir", "Ir", "Ir", "Ir", "Ir", "Ir", "Ir", "Ir", "Ir", "Ir", "Ir", "Ir", "Ir", "Ir", "Ir", "Ir", "Ir", "Ir", "Ir", "Ir", "Ir", "Ir", "Ir", "Ir", "Ir", "Ir", "Ir", "Ir", "Ir", "Ir", "Ir", "Ir", "Ir", "Ir", "Ir", "Ir", "Ir", "Ir", "Ir", "Pd", "Ir", "Ir", "Ir", "Ir", "Ir", "Ir", "Ir", "Ir", "Ir", "Ir", "Ir", "Ir", "Ir", "Ir"], "cell": [[8.154992, 0.0, 0.0], [0.0, 8.154992, 0.0], [0.0, 0.0, 21.099792]], "positions": [[0.676188, 7.56758, 16.382152], [2.038793, 1.586548, 17.022818], [0.676787, 3.939375, 17.542092], [2.038793, 6.155757, 18.242079], [0.68136, 0.257106, 18.914654], [2.038793, 2.540788, 19.518564], [0.677996, 4.789845, 20.144086], [2.038793, 7.03086, 20.803809], [0.680565, 1.17967, 0.336099], [2.038793, 3.42805, 0.984478], [0.679421, 5.676223, 1.618321], [2.038793, 7.947802, 2.227452], [0.679993, 2.062137, 2.893804], [2.038793, 4.281833, 3.572125], [0.679416, 6.619839, 4.135291], [2.038793, 0.646351, 4.744638], [2.038793, 3.4435, 15.288208], [0.697369, 5.630793, 14.693609], [2.038793, 7.965541, 14.114679], [0.677389, 2.037872, 13.445941], [2.038793, 4.304076, 12.776873], [0.669278, 6.58221, 12.179421], [2.038793, 0.678341, 11.534844], [0.677499, 2.931573, 10.883992], [2.038793, 5.233681, 10.253377], [0.680588, 7.478934, 9.597967], [2.038793, 1.581768, 8.978711], [0.679723, 3.851161, 8.358686], [2.038793, 6.11816, 7.693497], [0.680907, 0.180536, 7.005549], [2.038793, 2.527013, 6.462259], [0.680395, 4.706314, 5.837253], [3.401398, 7.56758, 16.382152], [4.748622, 1.593163, 17.028325], [3.400799, 3.939375, 17.542092], [4.762467, 6.155941, 18.231272], [3.396226, 0.257106, 18.914654], [4.754659, 2.540525, 19.524447], [3.399589, 4.789845, 20.144086], [4.758104, 7.031901, 20.802108], [3.397021, 1.17967, 0.336099], [4.756836, 3.427531, 0.986817], [3.398165, 5.676223, 1.618321], [4.757245, 7.948457, 2.226045], [3.397593, 2.062137, 2.893804], [4.756806, 4.281242, 3.573534], [3.39817, 6.619839, 4.135291], [4.757469, 0.645999, 4.744192], [4.770203, 3.439103, 15.290628], [3.380217, 5.630793, 14.693609], [4.750591, 7.986927, 14.116413], [3.400197, 2.037872, 13.445941], [4.750877, 4.305844, 12.767577], [3.408308, 6.58221, 12.179421], [4.757025, 0.678718, 11.533993], [3.400086, 2.931573, 10.883992], [4.757343, 5.232455, 10.252753], [3.396998, 7.478934, 9.597967], [4.756119, 1.575401, 8.963956], [3.397863, 3.851161, 8.358686], [4.756237, 6.116738, 7.691011], [3.396679, 0.180536, 7.005549], [4.756701, 2.529706, 6.459355], [3.397191, 4.706314, 5.837253], [6.116289, 7.62236, 16.385955], [7.483956, 1.593163, 17.028325], [6.116289, 3.927983, 17.556873], [7.470111, 6.155941, 18.231272], [6.116289, 0.269154, 18.916244], [7.477919, 2.540525, 19.524447], [6.116289, 4.789558, 20.14653], [7.474474, 7.031901, 20.802108], [6.116289, 1.180582, 0.336104], [7.475742, 3.427531, 0.986817], [6.116289, 5.675934, 1.619103], [7.475333, 7.948457, 2.226045], [6.116289, 2.061931, 2.895768], [7.475772, 4.281242, 3.573534], [6.116289, 6.619736, 4.13467], [7.475109, 0.645999, 4.744192], [7.462375, 3.439103, 15.290628], [6.116289, 5.667727, 14.750907], [7.481987, 7.986927, 14.116413], [6.116289, 2.054319, 13.438509], [7.481701, 4.305844, 12.767577], [6.116289, 6.585851, 12.145763], [7.475553, 0.678718, 11.533993], [6.116289, 2.931522, 10.887279], [7.475235, 5.232455, 10.252753], [6.116289, 7.480633, 9.592789], [7.476459, 1.575401, 8.963956], [6.116289, 3.850859, 8.359691], [7.476341, 6.116738, 7.691011], [6.116289, 0.185389, 7.013823], [7.475877, 2.529706, 6.459355], [6.116289, 4.707281, 5.837043]]}, "relaxed_by_dft_angstrom": {"symbols": ["Ir", "Ir", "Ir", "Ir", "Ir", "Ir", "Ir", "Ir", "Ir", "Ir", "Ir", "Ir", "Ir", "Ir", "Ir", "Ir", "Ir", "Ir", "Ir", "Ir", "Ir", "Ir", "Ir", "Ir", "Ir", "Ir", "Ir", "Ir", "Ir", "Ir", "Ir", "Ir", "Ir", "Ir", "Ir", "Ir", "Ir", "Ir", "Ir", "Ir", "Ir", "Ir", "Ir", "Ir", "Ir", "Ir", "Ir", "Ir", "Ir", "Ir", "Ir", "Ir", "Ir", "Ir", "Ir", "Ir", "Ir", "Ir", "Ir", "Ir", "Ir", "Ir", "Ir", "Ir", "Ir", "Ir", "Ir", "Ir", "Ir", "Ir", "Ir", "Ir", "Ir", "Ir", "Ir", "Ir", "Ir", "Ir", "Ir", "Ir", "Ir", "Pd", "Ir", "Ir", "Ir", "Ir", "Ir", "Ir", "Ir", "Ir", "Ir", "Ir", "Ir", "Ir", "Ir", "Ir"], "cell": [[8.154992, 0.0, 0.0], [0.0, 8.154992, 0.0], [0.0, 0.0, 21.099792]], "positions": [[0.676573, 7.56586, 16.381972], [2.038793, 1.584118, 17.016763], [0.676189, 3.937467, 17.545066], [2.038793, 6.152316, 18.24031], [0.683026, 0.25656, 18.917969], [2.038793, 2.540164, 19.517395], [0.678426, 4.789551, 20.14511], [2.038793, 7.030626, 20.802865], [0.680945, 1.180171, 0.335212], [2.038793, 3.427504, 0.985325], [0.679127, 5.67649, 1.617775], [2.038793, 7.950235, 2.228008], [0.68006, 2.063656, 2.895546], [2.038793, 4.284303, 3.571667], [0.679617, 6.619663, 4.133798], [2.038793, 0.645179, 4.745045], [2.038793, 3.448515, 15.293309], [0.696795, 5.628324, 14.691427], [2.038793, 7.964957, 14.119131], [0.677339, 2.037398, 13.446308], [2.038793, 4.300178, 12.778526], [0.669744, 6.581994, 12.178727], [2.038793, 0.677963, 11.540376], [0.678386, 2.932101, 10.883293], [2.038793, 5.234126, 10.252527], [0.681096, 7.479785, 9.600087], [2.038793, 1.581753, 8.979649], [0.680454, 3.852407, 8.358634], [2.038793, 6.120468, 7.692315], [0.681195, 0.179661, 7.00275], [2.038793, 2.527361, 6.461313], [0.67998, 4.706779, 5.837122], [3.401013, 7.56586, 16.381972], [4.746269, 1.590037, 17.025172], [3.401397, 3.937467, 17.545066], [4.760493, 6.152227, 18.231578], [3.39456, 0.25656, 18.917969], [4.754333, 2.540615, 19.52555], [3.39916, 4.789551, 20.14511], [4.759963, 7.032909, 20.802059], [3.396641, 1.180171, 0.335212], [4.757053, 3.427686, 0.987254], [3.398459, 5.67649, 1.617775], [4.757113, 7.952081, 2.226989], [3.397526, 2.063656, 2.895546], [4.757266, 4.283538, 3.57208], [3.397969, 6.619663, 4.133798], [4.757105, 0.645577, 4.745013], [4.773391, 3.44138, 15.294884], [3.380791, 5.628324, 14.691427], [4.756942, 7.983991, 14.119877], [3.400247, 2.037398, 13.446308], [4.750752, 4.301307, 12.763918], [3.407842, 6.581994, 12.178727], [4.75637, 0.681553, 11.53498], [3.3992, 2.932101, 10.883293], [4.758155, 5.233979, 10.251166], [3.39649, 7.479785, 9.600087], [4.755675, 1.5744, 8.963689], [3.397131, 3.852407, 8.358634], [4.755395, 6.118746, 7.687611], [3.396391, 0.179661, 7.00275], [4.757473, 2.530219, 6.461884], [3.397606, 4.706779, 5.837122], [6.116289, 7.613376, 16.389081], [7.486309, 1.590037, 17.025172], [6.116289, 3.928408, 17.560623], [7.472085, 6.152227, 18.231578], [6.116289, 0.272593, 18.910418], [7.478245, 2.540615, 19.52555], [6.116289, 4.788762, 20.148291], [7.472615, 7.032909, 20.802059], [6.116289, 1.180365, 0.335658], [7.475525, 3.427686, 0.987254], [6.116289, 5.675995, 1.618922], [7.475465, 7.952081, 2.226989], [6.116289, 2.062749, 2.898001], [7.475312, 4.283538, 3.57208], [6.116289, 6.61927, 4.13209], [7.475473, 0.645577, 4.745013], [7.459187, 3.44138, 15.294884], [6.116289, 5.66907, 14.737407], [7.475636, 7.983991, 14.119877], [6.116289, 2.052509, 13.442719], [7.481826, 4.301307, 12.763918], [6.116289, 6.590499, 12.137103], [7.476208, 0.681553, 11.53498], [6.116289, 2.92795, 10.885988], [7.474423, 5.233979, 10.251166], [6.116289, 7.482666, 9.593124], [7.476903, 1.5744, 8.963689], [6.116289, 3.85439, 8.361962], [7.477183, 6.118746, 7.687611], [6.116289, 0.189175, 7.014873], [7.475105, 2.530219, 6.461884], [6.116289, 4.708758, 5.838361]]}}, {"cell": "Σ9(221) tilt boundary with one Pd", "site": "in place of one Ir, 0.1 Å from site 3, with like sites only 2.72 Å apart, 11 neighbours at 2.70–2.82 Å and the next at 3.28", "energy_from_the_grain_eV": -0.224, "k_mesh": [4, 4, 2], "energy_eV": -1142102.8112383636, "stress_GPa": [[1.6297, -0.0, -0.0], [-0.0, 0.3006, 0.3911], [-0.0, 0.3911, -0.8235]], "total_site_moment_bohr_magnetons": 0.0, "start_made_by": "relaxation in the learned potential PET-OMat", "start_angstrom": {"symbols": ["Ir", "Ir", "Ir", "Ir", "Ir", "Ir", "Ir", "Ir", "Ir", "Ir", "Ir", "Ir", "Ir", "Ir", "Ir", "Ir", "Ir", "Ir", "Pd", "Ir", "Ir", "Ir", "Ir", "Ir", "Ir", "Ir", "Ir", "Ir", "Ir", "Ir", "Ir", "Ir", "Ir", "Ir", "Ir", "Ir", "Ir", "Ir", "Ir", "Ir", "Ir", "Ir", "Ir", "Ir", "Ir", "Ir", "Ir", "Ir", "Ir", "Ir", "Ir", "Ir", "Ir", "Ir", "Ir", "Ir", "Ir", "Ir", "Ir", "Ir", "Ir", "Ir", "Ir", "Ir", "Ir", "Ir", "Ir", "Ir", "Ir", "Ir", "Ir", "Ir", "Ir", "Ir", "Ir", "Ir", "Ir", "Ir", "Ir", "Ir", "Ir", "Ir", "Ir", "Ir", "Ir", "Ir", "Ir", "Ir", "Ir", "Ir", "Ir", "Ir", "Ir", "Ir", "Ir", "Ir"], "cell": [[8.154992, 0.0, 0.0], [0.0, 8.154992, 0.0], [0.0, 0.0, 21.099792]], "positions": [[0.66407, 7.506157, 16.411147], [2.038793, 1.54637, 16.99847], [0.680976, 3.892286, 17.570198], [2.038793, 6.125287, 18.24236], [0.679802, 0.242271, 18.915932], [2.038793, 2.5095, 19.522833], [0.679445, 4.759493, 20.154573], [2.038793, 7.009491, 20.802936], [0.679057, 1.157212, 0.338512], [2.038793, 3.404731, 0.988667], [0.679142, 5.656292, 1.618388], [2.038793, 7.930124, 2.227424], [0.679877, 2.043893, 2.896277], [2.038793, 4.264156, 3.576481], [0.679462, 6.609737, 4.129109], [2.038793, 0.635035, 4.747143], [2.038793, 3.474432, 15.296384], [0.676111, 5.660776, 14.680357], [2.038793, 8.04651, 14.159961], [0.665278, 2.099253, 13.419462], [2.038793, 4.352564, 12.77823], [0.673362, 6.609421, 12.154943], [2.038793, 0.711422, 11.517496], [0.67922, 2.956925, 10.879777], [2.038793, 5.256228, 10.250058], [0.67845, 7.50159, 9.598902], [2.038793, 1.59642, 8.970126], [0.679536, 3.869735, 8.355385], [2.038793, 6.135689, 7.691863], [0.679567, 0.200688, 7.010495], [2.038793, 2.537019, 6.46077], [0.680581, 4.718463, 5.838314], [3.413516, 7.506157, 16.411147], [4.752804, 1.558038, 16.983499], [3.39661, 3.892286, 17.570198], [4.75445, 6.121734, 18.250904], [3.397785, 0.242271, 18.915932], [4.757329, 2.509201, 19.516023], [3.398141, 4.759493, 20.154573], [4.757747, 7.011822, 20.804175], [3.398529, 1.157212, 0.338512], [4.757291, 3.403455, 0.989607], [3.398445, 5.656292, 1.618388], [4.757306, 7.930506, 2.227838], [3.397709, 2.043893, 2.896277], [4.757144, 4.262719, 3.578014], [3.398125, 6.609737, 4.129109], [4.757991, 0.633619, 4.747906], [4.752839, 3.492897, 15.300666], [3.401475, 5.660776, 14.680357], [4.783687, 8.018851, 14.132614], [3.412308, 2.099253, 13.419462], [4.756858, 4.341061, 12.770799], [3.404225, 6.609421, 12.154943], [4.747682, 0.708266, 11.541563], [3.398367, 2.956925, 10.879777], [4.758229, 5.255259, 10.247169], [3.399136, 7.50159, 9.598902], [4.757819, 1.596699, 8.965875], [3.398051, 3.869735, 8.355385], [4.756821, 6.135289, 7.688507], [3.398019, 0.200688, 7.010495], [4.757721, 2.540423, 6.452261], [3.397005, 4.718463, 5.838314], [6.116289, 7.528438, 16.399813], [7.479775, 1.558038, 16.983499], [6.116289, 3.898449, 17.569853], [7.478128, 6.121734, 18.250904], [6.116289, 0.241278, 18.910494], [7.475249, 2.509201, 19.516023], [6.116289, 4.763777, 20.147228], [7.474831, 7.011822, 20.804175], [6.116289, 1.157722, 0.336251], [7.475287, 3.403455, 0.989607], [6.116289, 5.654697, 1.618503], [7.475272, 7.930506, 2.227838], [6.116289, 2.044259, 2.894545], [7.475434, 4.262719, 3.578014], [6.116289, 6.608893, 4.12919], [7.474588, 0.633619, 4.747906], [7.479739, 3.492897, 15.300666], [6.116289, 5.668049, 14.66733], [7.448891, 8.018851, 14.132614], [6.116289, 2.07635, 13.448598], [7.47572, 4.341061, 12.770799], [6.116289, 6.612392, 12.168246], [7.484896, 0.708266, 11.541563], [6.116289, 2.949924, 10.881496], [7.474349, 5.255259, 10.247169], [6.116289, 7.501372, 9.596997], [7.474759, 1.596699, 8.965875], [6.116289, 3.872747, 8.36509], [7.475757, 6.135289, 7.688507], [6.116289, 0.202542, 7.014271], [7.474857, 2.540423, 6.452261], [6.116289, 4.718615, 5.840706]]}, "relaxed_by_dft_angstrom": {"symbols": ["Ir", "Ir", "Ir", "Ir", "Ir", "Ir", "Ir", "Ir", "Ir", "Ir", "Ir", "Ir", "Ir", "Ir", "Ir", "Ir", "Ir", "Ir", "Pd", "Ir", "Ir", "Ir", "Ir", "Ir", "Ir", "Ir", "Ir", "Ir", "Ir", "Ir", "Ir", "Ir", "Ir", "Ir", "Ir", "Ir", "Ir", "Ir", "Ir", "Ir", "Ir", "Ir", "Ir", "Ir", "Ir", "Ir", "Ir", "Ir", "Ir", "Ir", "Ir", "Ir", "Ir", "Ir", "Ir", "Ir", "Ir", "Ir", "Ir", "Ir", "Ir", "Ir", "Ir", "Ir", "Ir", "Ir", "Ir", "Ir", "Ir", "Ir", "Ir", "Ir", "Ir", "Ir", "Ir", "Ir", "Ir", "Ir", "Ir", "Ir", "Ir", "Ir", "Ir", "Ir", "Ir", "Ir", "Ir", "Ir", "Ir", "Ir", "Ir", "Ir", "Ir", "Ir", "Ir", "Ir"], "cell": [[8.154992, 0.0, 0.0], [0.0, 8.154992, 0.0], [0.0, 0.0, 21.099792]], "positions": [[0.666591, 7.499041, 16.413587], [2.038793, 1.543889, 16.998838], [0.681279, 3.886552, 17.570499], [2.038793, 6.115959, 18.242827], [0.678386, 0.235733, 18.91346], [2.038793, 2.504523, 19.522023], [0.678393, 4.75341, 20.155636], [2.038793, 7.005479, 20.80095], [0.679326, 1.154197, 0.338716], [2.038793, 3.400173, 0.9885], [0.679292, 5.652259, 1.618016], [2.038793, 7.928055, 2.226643], [0.680337, 2.039059, 2.898427], [2.038793, 4.259782, 3.577831], [0.679811, 6.605994, 4.124528], [2.038793, 0.629776, 4.749135], [2.038793, 3.479546, 15.294999], [0.678089, 5.668023, 14.677655], [2.038793, 8.051636, 14.157824], [0.665108, 2.102427, 13.42469], [2.038793, 4.356174, 12.772711], [0.671957, 6.614124, 12.152304], [2.038793, 0.716237, 11.515602], [0.679554, 2.960536, 10.88022], [2.038793, 5.261464, 10.250037], [0.678093, 7.506047, 9.59806], [2.038793, 1.602427, 8.968767], [0.678389, 3.876755, 8.355901], [2.038793, 6.14235, 7.691776], [0.679993, 0.207558, 7.013571], [2.038793, 2.539254, 6.459997], [0.68117, 4.723264, 5.839871], [3.410995, 7.499041, 16.413587], [4.754186, 1.55133, 16.979794], [3.396308, 3.886552, 17.570499], [4.753613, 6.113481, 18.247833], [3.3992, 0.235733, 18.91346], [4.757195, 2.503094, 19.515819], [3.399193, 4.75341, 20.155636], [4.758262, 7.006938, 20.803852], [3.39826, 1.154197, 0.338716], [4.756899, 3.399918, 0.990935], [3.398294, 5.652259, 1.618016], [4.757361, 7.929067, 2.22682], [3.397249, 2.039059, 2.898427], [4.757247, 4.258475, 3.580066], [3.397775, 6.605994, 4.124528], [4.758286, 0.627031, 4.750073], [4.753216, 3.499914, 15.302403], [3.399497, 5.668023, 14.677655], [4.783305, 8.028274, 14.143566], [3.412478, 2.102427, 13.42469], [4.755865, 4.344235, 12.770918], [3.405629, 6.614124, 12.152304], [4.749483, 0.712101, 11.541654], [3.398032, 2.960536, 10.88022], [4.75776, 5.260027, 10.248057], [3.399493, 7.506047, 9.59806], [4.758255, 1.602617, 8.966922], [3.399197, 3.876755, 8.355901], [4.757979, 6.141895, 7.684964], [3.397594, 0.207558, 7.013571], [4.756693, 2.542862, 6.450043], [3.396416, 4.723264, 5.839871], [6.116289, 7.519866, 16.403376], [7.478392, 1.55133, 16.979794], [6.116289, 3.888116, 17.573747], [7.478965, 6.113481, 18.247833], [6.116289, 0.236002, 18.909688], [7.475383, 2.503094, 19.515819], [6.116289, 4.75897, 20.144039], [7.474316, 7.006938, 20.803852], [6.116289, 1.154345, 0.337254], [7.475679, 3.399918, 0.990935], [6.116289, 5.648982, 1.618277], [7.475217, 7.929067, 2.22682], [6.116289, 2.039367, 2.895595], [7.475331, 4.258475, 3.580066], [6.116289, 6.604628, 4.123695], [7.474292, 0.627031, 4.750073], [7.479363, 3.499914, 15.302403], [6.116289, 5.670519, 14.664215], [7.449273, 8.028274, 14.143566], [6.116289, 2.082378, 13.446569], [7.476713, 4.344235, 12.770918], [6.116289, 6.618405, 12.165775], [7.483095, 0.712101, 11.541654], [6.116289, 2.95268, 10.880745], [7.474818, 5.260027, 10.248057], [6.116289, 7.507941, 9.597368], [7.474323, 1.602617, 8.966922], [6.116289, 3.880582, 8.364701], [7.474599, 6.141895, 7.684964], [6.116289, 0.208432, 7.01519], [7.475885, 2.542862, 6.450043], [6.116289, 4.72213, 5.84178]]}}, {"cell": "Σ9(221) tilt boundary with one Pd", "site": "in place of one Ir, 0.1 Å from site 4, with like sites only 2.72 Å apart, 11 neighbours at 2.69–2.80 Å and the next at 3.78", "energy_from_the_grain_eV": -0.156, "k_mesh": [4, 4, 2], "energy_eV": -1142102.743772946, "stress_GPa": [[1.5857, -0.0, -0.0], [-0.0, 0.0397, -0.0718], [-0.0, -0.0718, -0.6238]], "total_site_moment_bohr_magnetons": 0.0, "start_made_by": "relaxation in the learned potential PET-OMat", "start_angstrom": {"symbols": ["Ir", "Ir", "Ir", "Ir", "Ir", "Ir", "Ir", "Ir", "Ir", "Ir", "Ir", "Ir", "Ir", "Ir", "Ir", "Ir", "Ir", "Ir", "Ir", "Ir", "Ir", "Ir", "Ir", "Ir", "Ir", "Ir", "Ir", "Ir", "Pd", "Ir", "Ir", "Ir", "Ir", "Ir", "Ir", "Ir", "Ir", "Ir", "Ir", "Ir", "Ir", "Ir", "Ir", "Ir", "Ir", "Ir", "Ir", "Ir", "Ir", "Ir", "Ir", "Ir", "Ir", "Ir", "Ir", "Ir", "Ir", "Ir", "Ir", "Ir", "Ir", "Ir", "Ir", "Ir", "Ir", "Ir", "Ir", "Ir", "Ir", "Ir", "Ir", "Ir", "Ir", "Ir", "Ir", "Ir", "Ir", "Ir", "Ir", "Ir", "Ir", "Ir", "Ir", "Ir", "Ir", "Ir", "Ir", "Ir", "Ir", "Ir", "Ir", "Ir", "Ir", "Ir", "Ir", "Ir"], "cell": [[8.154992, 0.0, 0.0], [0.0, 8.154992, 0.0], [0.0, 0.0, 21.099792]], "positions": [[0.679487, 7.550237, 16.390702], [2.038793, 1.574265, 17.005841], [0.679502, 3.916788, 17.560505], [2.038793, 6.138945, 18.243647], [0.679683, 0.250554, 18.910097], [2.038793, 2.524639, 19.517824], [0.679723, 4.774462, 20.149467], [2.038793, 7.023315, 20.802564], [0.679921, 1.16823, 0.335803], [2.038793, 3.415807, 0.98826], [0.680565, 5.669281, 1.614932], [2.038793, 7.93961, 2.233194], [0.680248, 2.051682, 2.894691], [2.038793, 4.274539, 3.573054], [0.679627, 6.612689, 4.137839], [2.038793, 0.638962, 4.759708], [2.038793, 3.473093, 15.296334], [0.678682, 5.653026, 14.684272], [2.038793, 7.992051, 14.125792], [0.678665, 2.056448, 13.448795], [2.038793, 4.322968, 12.785113], [0.679068, 6.599768, 12.168425], [2.038793, 0.694738, 11.535935], [0.680481, 2.94544, 10.889814], [2.038793, 5.235013, 10.275044], [0.674786, 7.49032, 9.605119], [2.038793, 1.577944, 8.968431], [0.674134, 3.853906, 8.365515], [2.038793, 6.143654, 7.628521], [0.66451, 0.229307, 7.018896], [2.038793, 2.550541, 6.46493], [0.660702, 4.688945, 5.821675], [3.398099, 7.550237, 16.390702], [4.757147, 1.574479, 17.0048], [3.398084, 3.916788, 17.560505], [4.7571, 6.138228, 18.24302], [3.397904, 0.250554, 18.910097], [4.756826, 2.523555, 19.517489], [3.397864, 4.774462, 20.149467], [4.757123, 7.022364, 20.800425], [3.397665, 1.16823, 0.335803], [4.756319, 3.414905, 0.987099], [3.397021, 5.669281, 1.614932], [4.75579, 7.938965, 2.225728], [3.397338, 2.051682, 2.894691], [4.756559, 4.27547, 3.566291], [3.397959, 6.612689, 4.137839], [4.758775, 0.637696, 4.742961], [4.758509, 3.47239, 15.296932], [3.398905, 5.653026, 14.684272], [4.757126, 7.994424, 14.128513], [3.398921, 2.056448, 13.448795], [4.757456, 4.32753, 12.778687], [3.398518, 6.599768, 12.168425], [4.752849, 0.690289, 11.533931], [3.397105, 2.94544, 10.889814], [4.74671, 5.246276, 10.245294], [3.4028, 7.49032, 9.605119], [4.754066, 1.59542, 8.974547], [3.403452, 3.853906, 8.365515], [4.787177, 6.123711, 7.69287], [3.413076, 0.229307, 7.018896], [4.758889, 2.525416, 6.462476], [3.416884, 4.688945, 5.821675], [6.116289, 7.549088, 16.390433], [7.475432, 1.574479, 17.0048], [6.116289, 3.916459, 17.561054], [7.475478, 6.138228, 18.24302], [6.116289, 0.250114, 18.909985], [7.475752, 2.523555, 19.517489], [6.116289, 4.774142, 20.150035], [7.475455, 7.022364, 20.800425], [6.116289, 1.168017, 0.335263], [7.47626, 3.414905, 0.987099], [6.116289, 5.665234, 1.61839], [7.476788, 7.938965, 2.225728], [6.116289, 2.053912, 2.893455], [7.476019, 4.27547, 3.566291], [6.116289, 6.613475, 4.127787], [7.473803, 0.637696, 4.742961], [7.47407, 3.47239, 15.296932], [6.116289, 5.652076, 14.679585], [7.475452, 7.994424, 14.128513], [6.116289, 2.054901, 13.433804], [7.475122, 4.32753, 12.778687], [6.116289, 6.599429, 12.168927], [7.479729, 0.690289, 11.533931], [6.116289, 2.94389, 10.890938], [7.485868, 5.246276, 10.245294], [6.116289, 7.501471, 9.59631], [7.478512, 1.59542, 8.974547], [6.116289, 3.862311, 8.36219], [7.445401, 6.123711, 7.69287], [6.116289, 0.190156, 7.005999], [7.473689, 2.525416, 6.462476], [6.116289, 4.703378, 5.834608]]}, "relaxed_by_dft_angstrom": {"symbols": ["Ir", "Ir", "Ir", "Ir", "Ir", "Ir", "Ir", "Ir", "Ir", "Ir", "Ir", "Ir", "Ir", "Ir", "Ir", "Ir", "Ir", "Ir", "Ir", "Ir", "Ir", "Ir", "Ir", "Ir", "Ir", "Ir", "Ir", "Ir", "Pd", "Ir", "Ir", "Ir", "Ir", "Ir", "Ir", "Ir", "Ir", "Ir", "Ir", "Ir", "Ir", "Ir", "Ir", "Ir", "Ir", "Ir", "Ir", "Ir", "Ir", "Ir", "Ir", "Ir", "Ir", "Ir", "Ir", "Ir", "Ir", "Ir", "Ir", "Ir", "Ir", "Ir", "Ir", "Ir", "Ir", "Ir", "Ir", "Ir", "Ir", "Ir", "Ir", "Ir", "Ir", "Ir", "Ir", "Ir", "Ir", "Ir", "Ir", "Ir", "Ir", "Ir", "Ir", "Ir", "Ir", "Ir", "Ir", "Ir", "Ir", "Ir", "Ir", "Ir", "Ir", "Ir", "Ir", "Ir"], "cell": [[8.154992, 0.0, 0.0], [0.0, 8.154992, 0.0], [0.0, 0.0, 21.099792]], "positions": [[0.679784, 7.550567, 16.391373], [2.038793, 1.573615, 17.007653], [0.678177, 3.917919, 17.556744], [2.038793, 6.135614, 18.242328], [0.680594, 0.247588, 18.910903], [2.038793, 2.524761, 19.518176], [0.67944, 4.772211, 20.149152], [2.038793, 7.020159, 20.80355], [0.679825, 1.167242, 0.334763], [2.038793, 3.413626, 0.989002], [0.680997, 5.665884, 1.615853], [2.038793, 7.941432, 2.230438], [0.679607, 2.048041, 2.897689], [2.038793, 4.268289, 3.57824], [0.677718, 6.607266, 4.129046], [2.038793, 0.630198, 4.759003], [2.038793, 3.472021, 15.296309], [0.677981, 5.651069, 14.686231], [2.038793, 7.988205, 14.123012], [0.677316, 2.055547, 13.450335], [2.038793, 4.3218, 12.789037], [0.679885, 6.601184, 12.167984], [2.038793, 0.698774, 11.537436], [0.681509, 2.947749, 10.887469], [2.038793, 5.235328, 10.279483], [0.675002, 7.491834, 9.602261], [2.038793, 1.57988, 8.967186], [0.675335, 3.860357, 8.363135], [2.038793, 6.145383, 7.63153], [0.666282, 0.23593, 7.01928], [2.038793, 2.553359, 6.456974], [0.661485, 4.699055, 5.826383], [3.397803, 7.550567, 16.391373], [4.756416, 1.574659, 17.007205], [3.399409, 3.917919, 17.556744], [4.757009, 6.135348, 18.241487], [3.396992, 0.247588, 18.910903], [4.756287, 2.522341, 19.518531], [3.398146, 4.772211, 20.149152], [4.757532, 7.019254, 20.800926], [3.397761, 1.167242, 0.334763], [4.755923, 3.412204, 0.988252], [3.39659, 5.665884, 1.615853], [4.756523, 7.939999, 2.223614], [3.397979, 2.048041, 2.897689], [4.754727, 4.270138, 3.571262], [3.399868, 6.607266, 4.129046], [4.755678, 0.631678, 4.745883], [4.760121, 3.471306, 15.296489], [3.399605, 5.651069, 14.686231], [4.756647, 7.9952, 14.12998], [3.40027, 2.055547, 13.450335], [4.757409, 4.327386, 12.77807], [3.397701, 6.601184, 12.167984], [4.752389, 0.692193, 11.535541], [3.396077, 2.947749, 10.887469], [4.748929, 5.248643, 10.245557], [3.402584, 7.491834, 9.602261], [4.754711, 1.598923, 8.977113], [3.402251, 3.860357, 8.363135], [4.794134, 6.130656, 7.690123], [3.411304, 0.23593, 7.01928], [4.756135, 2.527149, 6.462005], [3.416101, 4.699055, 5.826383], [6.116289, 7.548876, 16.390737], [7.476162, 1.574659, 17.007205], [6.116289, 3.916602, 17.560607], [7.475569, 6.135348, 18.241487], [6.116289, 0.24728, 18.910114], [7.476291, 2.522341, 19.518531], [6.116289, 4.772593, 20.150714], [7.475046, 7.019254, 20.800926], [6.116289, 1.167442, 0.333483], [7.476655, 3.412204, 0.988252], [6.116289, 5.660347, 1.621534], [7.476055, 7.939999, 2.223614], [6.116289, 2.049452, 2.894798], [7.477851, 4.270138, 3.571262], [6.116289, 6.614501, 4.126943], [7.4769, 0.631678, 4.745883], [7.472457, 3.471306, 15.296489], [6.116289, 5.65226, 14.677628], [7.475931, 7.9952, 14.12998], [6.116289, 2.052857, 13.435906], [7.475169, 4.327386, 12.77807], [6.116289, 6.599921, 12.166609], [7.480189, 0.692193, 11.535541], [6.116289, 2.948839, 10.888787], [7.48365, 5.248643, 10.245557], [6.116289, 7.507432, 9.596847], [7.477867, 1.598923, 8.977113], [6.116289, 3.865301, 8.356598], [7.438445, 6.130656, 7.690123], [6.116289, 0.192358, 7.003445], [7.476444, 2.527149, 6.462005], [6.116289, 4.710994, 5.832789]]}}, {"cell": "clean Σ5(100) twist boundary", "k_mesh": [4, 4, 2], "energy_eV": -1194859.4701847893, "stress_GPa": [[1.1588, 0.0, -0.0], [0.0, 1.1588, -0.0], [-0.0, -0.0, -0.0754]], "total_site_moment_bohr_magnetons": 0.0, "start_made_by": "relaxation in the learned potential PET-OMat", "start_angstrom": {"symbols": ["Ir", "Ir", "Ir", "Ir", "Ir", "Ir", "Ir", "Ir", "Ir", "Ir", "Ir", "Ir", "Ir", "Ir", "Ir", "Ir", "Ir", "Ir", "Ir", "Ir", "Ir", "Ir", "Ir", "Ir", "Ir", "Ir", "Ir", "Ir", "Ir", "Ir", "Ir", "Ir", "Ir", "Ir", "Ir", "Ir", "Ir", "Ir", "Ir", "Ir", "Ir", "Ir", "Ir", "Ir", "Ir", "Ir", "Ir", "Ir", "Ir", "Ir", "Ir", "Ir", "Ir", "Ir", "Ir", "Ir", "Ir", "Ir", "Ir", "Ir", "Ir", "Ir", "Ir", "Ir", "Ir", "Ir", "Ir", "Ir", "Ir", "Ir", "Ir", "Ir", "Ir", "Ir", "Ir", "Ir", "Ir", "Ir", "Ir", "Ir", "Ir", "Ir", "Ir", "Ir", "Ir", "Ir", "Ir", "Ir", "Ir", "Ir", "Ir", "Ir", "Ir", "Ir", "Ir", "Ir", "Ir", "Ir", "Ir", "Ir"], "cell": [[8.154992, -2.718331, 0.0], [2.718331, 8.154992, 0.0], [0.0, 0.0, 19.742347]], "positions": [[7.869283, 2.595822, 15.988412], [2.447901, 2.577723, 15.988412], [2.449311, 5.312743, 15.67118], [10.605713, 5.329432, 15.988412], [7.902661, -0.125328, 15.988412], [9.24627, 3.935602, 17.812352], [3.807344, 3.971553, 17.812352], [6.508831, 1.234114, 17.812352], [1.090146, 1.235247, 17.849702], [9.263113, 1.236379, 17.812352], [10.581943, 5.308382, 0.010557], [7.881611, -0.101558, 0.010557], [7.890333, 2.572052, 0.010557], [2.471671, 2.598773, 0.010557], [2.449311, 5.312743, 0.010557], [1.090146, 1.235247, 1.913758], [9.263113, 1.236379, 1.951109], [9.24627, 3.935602, 1.951109], [3.807344, 3.971553, 1.951109], [6.508831, 1.234114, 1.951109], [2.447901, 2.577723, 3.775049], [2.449311, 5.312743, 4.09228], [5.169051, 2.611102, 3.775049], [7.902661, -0.125328, 3.775049], [7.869283, 2.595822, 3.775049], [8.715669, 2.313693, 13.646222], [2.73003, 3.424109, 13.646222], [10.323584, 4.483046, 13.646222], [7.056275, 0.1568, 13.646222], [1.090146, 1.235247, 13.963454], [2.449311, 5.312743, 11.784931], [4.635667, 3.695446, 11.822282], [6.784939, 2.062438, 11.822282], [8.987006, 0.408056, 11.822282], [8.417947, 4.211709, 11.822282], [7.087378, 0.163186, 9.88173], [1.090146, 1.235247, 9.88173], [8.684567, 2.307308, 9.88173], [2.736415, 3.393007, 9.88173], [10.317198, 4.514148, 9.88173], [8.987006, 0.408056, 7.941179], [2.981285, 1.493379, 7.941179], [2.449311, 5.312743, 7.978529], [4.635667, 3.695446, 7.941179], [6.784939, 2.062438, 7.941179], [2.73003, 3.424109, 6.117239], [10.323584, 4.483046, 6.117239], [7.056275, 0.1568, 6.117239], [1.090146, 1.235247, 5.800007], [8.715669, 2.313693, 6.117239], [2.432621, -0.122508, 15.988412], [7.884562, 5.296053, 15.988412], [5.167641, -0.123918, 15.67118], [5.169051, 2.611102, 15.988412], [5.184331, 5.311333, 15.988412], [3.809609, 1.217271, 17.812352], [6.525674, -1.465108, 17.812352], [3.7905, 6.670776, 17.812352], [6.526807, 3.953578, 17.849702], [6.544783, 6.673041, 17.812352], [5.145281, 2.590051, 0.010557], [5.163281, 5.335103, 0.010557], [2.453672, -0.146278, 0.010557], [7.908332, 5.317104, 0.010557], [5.167641, -0.123918, 0.010557], [6.526807, 3.953578, 1.913758], [6.544783, 6.673041, 1.951109], [3.809609, 1.217271, 1.951109], [6.525674, -1.465108, 1.951109], [3.7905, 6.670776, 1.951109], [7.884562, 5.296053, 3.775049], [5.167641, -0.123918, 4.09228], [10.605713, 5.329432, 3.775049], [5.184331, 5.311333, 3.775049], [2.432621, -0.122508, 3.775049], [3.279008, -0.404637, 13.646222], [8.166691, 6.14244, 13.646222], [4.886923, 1.764716, 13.646222], [4.337945, 5.593462, 13.646222], [6.526807, 3.953578, 13.963454], [5.167641, -0.123918, 11.784931], [7.353997, -1.741215, 11.822282], [4.066608, 7.499099, 11.822282], [6.268675, 5.844717, 11.822282], [2.981285, 1.493379, 11.822282], [4.369047, 5.599847, 9.88173], [6.526807, 3.953578, 9.88173], [3.247905, -0.411023, 9.88173], [8.173077, 6.111337, 9.88173], [4.880537, 1.795818, 9.88173], [6.268675, 5.844717, 7.941179], [8.417947, 4.211709, 7.941179], [5.167641, -0.123918, 7.978529], [7.353997, -1.741215, 7.941179], [4.066608, 7.499099, 7.941179], [8.166691, 6.14244, 6.117239], [4.886923, 1.764716, 6.117239], [4.337945, 5.593462, 6.117239], [6.526807, 3.953578, 5.800007], [3.279008, -0.404637, 6.117239]]}, "relaxed_by_dft_angstrom": {"symbols": ["Ir", "Ir", "Ir", "Ir", "Ir", "Ir", "Ir", "Ir", "Ir", "Ir", "Ir", "Ir", "Ir", "Ir", "Ir", "Ir", "Ir", "Ir", "Ir", "Ir", "Ir", "Ir", "Ir", "Ir", "Ir", "Ir", "Ir", "Ir", "Ir", "Ir", "Ir", "Ir", "Ir", "Ir", "Ir", "Ir", "Ir", "Ir", "Ir", "Ir", "Ir", "Ir", "Ir", "Ir", "Ir", "Ir", "Ir", "Ir", "Ir", "Ir", "Ir", "Ir", "Ir", "Ir", "Ir", "Ir", "Ir", "Ir", "Ir", "Ir", "Ir", "Ir", "Ir", "Ir", "Ir", "Ir", "Ir", "Ir", "Ir", "Ir", "Ir", "Ir", "Ir", "Ir", "Ir", "Ir", "Ir", "Ir", "Ir", "Ir", "Ir", "Ir", "Ir", "Ir", "Ir", "Ir", "Ir", "Ir", "Ir", "Ir", "Ir", "Ir", "Ir", "Ir", "Ir", "Ir", "Ir", "Ir", "Ir", "Ir"], "cell": [[8.154992, -2.718331, 0.0], [2.718331, 8.154992, 0.0], [0.0, 0.0, 19.742347]], "positions": [[7.865153, 2.603709, 15.983726], [2.440014, 2.573593, 15.983726], [2.449311, 5.312743, 15.682297], [10.6136, 5.333562, 15.983726], [7.906791, -0.133215, 15.983726], [9.245065, 3.939714, 17.816156], [3.808549, 3.967441, 17.816156], [6.512943, 1.235319, 17.816156], [1.090145, 1.235247, 17.852716], [9.259001, 1.235174, 17.816156], [10.582597, 5.306765, 0.010557], [7.879994, -0.102212, 0.010557], [7.89195, 2.572706, 0.010557], [2.471017, 2.60039, 0.010557], [2.449311, 5.312743, 0.010557], [1.090145, 1.235247, 1.910745], [9.259001, 1.235174, 1.947305], [9.245065, 3.939714, 1.947305], [3.808549, 3.967441, 1.947305], [6.512943, 1.235319, 1.947305], [2.440014, 2.573593, 3.779735], [2.449311, 5.312743, 4.081163], [5.176938, 2.615231, 3.779735], [7.906791, -0.133215, 3.779735], [7.865153, 2.603709, 3.779735], [8.723705, 2.317525, 13.650908], [2.726198, 3.432145, 13.650908], [10.327416, 4.47501, 13.650908], [7.04824, 0.152968, 13.650908], [1.090145, 1.235247, 13.952337], [2.449311, 5.312743, 11.781919], [4.632236, 3.692879, 11.818478], [6.787506, 2.059006, 11.818478], [8.984439, 0.411487, 11.818478], [8.421378, 4.214276, 11.818478], [7.088279, 0.161693, 9.88173], [1.090145, 1.235247, 9.88173], [8.683665, 2.308801, 9.88173], [2.734922, 3.392105, 9.88173], [10.318692, 4.51505, 9.88173], [8.984439, 0.411487, 7.944983], [2.984717, 1.495946, 7.944983], [2.449311, 5.312743, 7.981542], [4.632236, 3.692879, 7.944983], [6.787506, 2.059006, 7.944983], [2.726198, 3.432145, 6.112553], [10.327416, 4.47501, 6.112553], [7.04824, 0.152968, 6.112553], [1.090145, 1.235247, 5.811124], [8.723705, 2.317525, 6.112553], [2.428492, -0.114621, 15.983726], [7.876675, 5.291924, 15.983726], [5.167641, -0.123918, 15.682297], [5.176938, 2.615231, 15.983726], [5.188461, 5.303446, 15.983726], [3.808404, 1.221383, 17.816156], [6.526879, -1.46922, 17.816156], [3.794613, 6.671981, 17.816156], [6.526807, 3.953578, 17.852716], [6.540671, 6.671836, 17.816156], [5.145935, 2.588434, 0.010557], [5.161664, 5.334449, 0.010557], [2.455289, -0.145625, 0.010557], [7.907679, 5.318721, 0.010557], [5.167641, -0.123918, 0.010557], [6.526807, 3.953578, 1.910745], [6.540671, 6.671836, 1.947305], [3.808404, 1.221383, 1.947305], [6.526879, -1.46922, 1.947305], [3.794613, 6.671981, 1.947305], [7.876675, 5.291924, 3.779735], [5.167641, -0.123918, 4.081163], [10.6136, 5.333562, 3.779735], [5.188461, 5.303446, 3.779735], [2.428492, -0.114621, 3.779735], [3.287043, -0.400805, 13.650908], [8.162859, 6.150475, 13.650908], [4.890755, 1.75668, 13.650908], [4.329909, 5.58963, 13.650908], [6.526807, 3.953578, 13.952337], [5.167641, -0.123918, 11.781919], [7.350566, -1.743783, 11.818478], [4.069175, 7.495668, 11.818478], [6.266108, 5.848149, 11.818478], [2.984717, 1.495946, 11.818478], [4.369949, 5.598354, 9.88173], [6.526807, 3.953578, 9.88173], [3.247004, -0.40953, 9.88173], [8.171584, 6.110436, 9.88173], [4.88203, 1.796719, 9.88173], [6.266108, 5.848149, 7.944983], [8.421378, 4.214276, 7.944983], [5.167641, -0.123918, 7.981542], [7.350566, -1.743783, 7.944983], [4.069175, 7.495668, 7.944983], [8.162859, 6.150475, 6.112553], [4.890755, 1.75668, 6.112553], [4.329909, 5.58963, 6.112553], [6.526807, 3.953578, 5.811124], [3.287043, -0.400805, 6.112553]]}}, {"cell": "Σ5(100) twist boundary with one Pd", "site": "in place of one Ir, 0.0 Å from site 2, 12 neighbours at 2.77–2.90 Å and the next at 3.85", "energy_from_the_grain_eV": -0.493, "k_mesh": [4, 4, 2], "energy_eV": -1189896.5227908832, "stress_GPa": [[0.964, 0.0, -0.0], [0.0, 0.964, -0.0], [-0.0, -0.0, -0.2668]], "total_site_moment_bohr_magnetons": 0.0, "start_made_by": "relaxation in the learned potential PET-OMat", "start_angstrom": {"symbols": ["Ir", "Ir", "Ir", "Ir", "Ir", "Ir", "Ir", "Ir", "Ir", "Ir", "Ir", "Ir", "Ir", "Ir", "Ir", "Ir", "Ir", "Ir", "Ir", "Ir", "Ir", "Ir", "Ir", "Ir", "Ir", "Ir", "Ir", "Ir", "Ir", "Ir", "Ir", "Ir", "Ir", "Ir", "Ir", "Ir", "Ir", "Ir", "Ir", "Ir", "Ir", "Ir", "Ir", "Ir", "Ir", "Ir", "Ir", "Ir", "Pd", "Ir", "Ir", "Ir", "Ir", "Ir", "Ir", "Ir", "Ir", "Ir", "Ir", "Ir", "Ir", "Ir", "Ir", "Ir", "Ir", "Ir", "Ir", "Ir", "Ir", "Ir", "Ir", "Ir", "Ir", "Ir", "Ir", "Ir", "Ir", "Ir", "Ir", "Ir", "Ir", "Ir", "Ir", "Ir", "Ir", "Ir", "Ir", "Ir", "Ir", "Ir", "Ir", "Ir", "Ir", "Ir", "Ir", "Ir", "Ir", "Ir", "Ir", "Ir"], "cell": [[8.154992, -2.718331, 0.0], [2.718331, 8.154992, 0.0], [0.0, 0.0, 19.742347]], "positions": [[7.86619, 2.607253, 15.988831], [2.440637, 2.576424, 15.988197], [2.450028, 5.316212, 15.686682], [10.614411, 5.337669, 15.988197], [7.908146, -0.12984, 15.988197], [9.247209, 3.942429, 17.819522], [3.80784, 3.971664, 17.819522], [6.512906, 1.237361, 17.819522], [1.090863, 1.238716, 17.8574], [9.259058, 1.237781, 17.821492], [10.583988, 5.312385, 0.016343], [7.882863, -0.099416, 0.016343], [7.894769, 2.578688, 0.014282], [2.471061, 2.601708, 0.016343], [2.450028, 5.316212, 0.012358], [1.090863, 1.238716, 1.938421], [9.260453, 1.24213, 1.952572], [9.241936, 3.943945, 1.946345], [3.813113, 3.970148, 1.946345], [6.514423, 1.242634, 1.946345], [2.452304, 2.59477, 3.76996], [2.450028, 5.316212, 4.088454], [5.181403, 2.61799, 3.785465], [7.889801, -0.118173, 3.76996], [7.866579, 2.610925, 3.785465], [8.724838, 2.31982, 13.656988], [2.727048, 3.435583, 13.656157], [10.328, 4.47851, 13.656157], [7.048989, 0.156569, 13.656157], [1.090863, 1.238716, 13.955678], [2.450028, 5.316212, 11.788789], [4.632139, 3.699794, 11.824417], [6.784777, 2.06166, 11.824417], [8.984851, 0.415132, 11.824272], [8.422909, 4.214299, 11.824417], [7.091033, 0.164785, 9.886912], [1.090863, 1.238716, 9.87877], [8.684042, 2.314629, 9.890654], [2.735262, 3.393536, 9.886912], [10.319786, 4.520557, 9.886912], [8.984954, 0.424031, 7.959795], [2.994509, 1.499618, 7.959795], [2.450028, 5.316212, 7.988339], [4.633442, 3.69667, 7.953337], [6.787902, 2.062964, 7.953337], [2.742393, 3.441657, 6.11038], [10.312655, 4.472435, 6.11038], [7.042914, 0.171914, 6.11038], [1.090863, 1.238716, 5.790377], [8.725041, 2.315978, 6.12226], [2.428572, -0.111058, 15.988197], [7.877316, 5.295713, 15.988831], [5.168359, -0.12045, 15.686682], [5.177731, 2.618379, 15.988831], [5.188858, 5.30684, 15.988831], [3.808259, 1.225512, 17.821492], [6.528458, -1.466412, 17.821492], [3.79599, 6.676311, 17.821492], [6.527524, 3.957046, 17.855517], [6.542142, 6.676732, 17.819522], [5.149166, 2.589801, 0.014282], [5.160279, 5.335404, 0.014282], [2.453855, -0.141483, 0.016343], [7.905882, 5.324292, 0.014282], [5.168359, -0.12045, 0.012358], [6.527524, 3.957046, 1.912416], [6.540625, 6.671459, 1.946345], [3.812608, 1.224117, 1.952572], [6.524109, -1.465016, 1.952572], [3.794595, 6.671962, 1.952572], [7.873644, 5.296101, 3.785465], [5.168359, -0.12045, 4.088454], [10.602744, 5.319323, 3.76996], [5.188469, 5.303167, 3.785465], [2.446917, -0.122725, 3.76996], [3.287729, -0.397468, 13.656157], [8.16475, 6.154359, 13.656988], [4.890298, 1.759733, 13.656988], [4.33021, 5.594273, 13.656988], [6.527524, 3.957046, 13.95736], [5.168359, -0.12045, 11.788789], [7.351107, -1.740619, 11.824272], [4.070197, 7.498961, 11.824272], [6.270271, 5.852432, 11.824417], [2.985611, 1.49972, 11.824272], [4.371006, 5.599464, 9.890654], [6.527524, 3.957046, 9.892151], [3.245684, -0.405684, 9.886912], [8.169943, 6.113565, 9.890654], [4.885105, 1.800527, 9.890654], [6.267146, 5.851128, 7.953337], [8.421606, 4.217423, 7.953337], [5.168359, -0.12045, 7.988339], [7.342209, -1.740517, 7.959795], [4.070095, 7.490062, 7.959795], [8.168592, 6.154562, 6.12226], [4.886456, 1.75953, 6.12226], [4.330007, 5.598115, 6.12226], [6.527524, 3.957046, 5.815446], [3.293804, -0.412813, 6.11038]]}, "relaxed_by_dft_angstrom": {"symbols": ["Ir", "Ir", "Ir", "Ir", "Ir", "Ir", "Ir", "Ir", "Ir", "Ir", "Ir", "Ir", "Ir", "Ir", "Ir", "Ir", "Ir", "Ir", "Ir", "Ir", "Ir", "Ir", "Ir", "Ir", "Ir", "Ir", "Ir", "Ir", "Ir", "Ir", "Ir", "Ir", "Ir", "Ir", "Ir", "Ir", "Ir", "Ir", "Ir", "Ir", "Ir", "Ir", "Ir", "Ir", "Ir", "Ir", "Ir", "Ir", "Pd", "Ir", "Ir", "Ir", "Ir", "Ir", "Ir", "Ir", "Ir", "Ir", "Ir", "Ir", "Ir", "Ir", "Ir", "Ir", "Ir", "Ir", "Ir", "Ir", "Ir", "Ir", "Ir", "Ir", "Ir", "Ir", "Ir", "Ir", "Ir", "Ir", "Ir", "Ir", "Ir", "Ir", "Ir", "Ir", "Ir", "Ir", "Ir", "Ir", "Ir", "Ir", "Ir", "Ir", "Ir", "Ir", "Ir", "Ir", "Ir", "Ir", "Ir", "Ir"], "cell": [[8.154992, -2.718331, 0.0], [2.718331, 8.154992, 0.0], [0.0, 0.0, 19.742347]], "positions": [[7.866735, 2.606567, 15.989559], [2.440847, 2.576855, 15.988127], [2.450028, 5.316212, 15.686886], [10.614201, 5.337238, 15.988127], [7.907715, -0.129631, 15.988127], [9.247563, 3.942973, 17.819316], [3.807485, 3.97112, 17.819316], [6.513451, 1.237007, 17.819316], [1.090863, 1.238716, 17.858136], [9.259698, 1.238194, 17.821216], [10.583548, 5.311839, 0.015381], [7.882317, -0.098978, 0.015381], [7.892688, 2.578306, 0.014309], [2.4715, 2.602253, 0.015381], [2.450028, 5.316212, 0.01168], [1.090863, 1.238716, 1.932612], [9.260855, 1.241794, 1.951996], [9.243629, 3.944909, 1.94875], [3.811419, 3.969184, 1.94875], [6.515386, 1.240941, 1.94875], [2.454421, 2.594645, 3.771012], [2.450028, 5.316212, 4.086396], [5.179585, 2.617882, 3.786113], [7.889925, -0.116057, 3.771012], [7.866688, 2.609107, 3.786113], [8.724828, 2.32081, 13.657059], [2.72777, 3.435636, 13.656204], [10.327279, 4.478457, 13.656204], [7.048934, 0.157292, 13.656204], [1.090863, 1.238716, 13.955006], [2.450028, 5.316212, 11.788172], [4.633393, 3.700391, 11.824705], [6.784179, 2.062915, 11.824705], [8.983593, 0.415238, 11.824272], [8.421655, 4.213702, 11.824705], [7.090852, 0.165035, 9.886821], [1.090863, 1.238716, 9.884078], [8.684055, 2.315247, 9.888156], [2.735513, 3.393718, 9.886821], [10.319536, 4.520374, 9.886821], [8.985972, 0.424882, 7.962556], [2.995359, 1.498599, 7.962556], [2.450028, 5.316212, 7.987483], [4.631735, 3.69833, 7.952646], [6.786241, 2.061257, 7.952646], [2.744361, 3.439682, 6.106938], [10.310687, 4.474411, 6.106938], [7.044889, 0.173883, 6.106938], [1.090863, 1.238716, 5.789821], [8.726456, 2.317482, 6.122299], [2.429002, -0.111269, 15.988127], [7.878003, 5.296257, 15.989559], [5.168359, -0.12045, 15.686886], [5.177045, 2.617836, 15.989559], [5.188313, 5.307526, 15.989559], [3.808672, 1.224872, 17.821216], [6.528045, -1.465771, 17.821216], [3.79535, 6.675898, 17.821216], [6.527524, 3.957046, 17.855649], [6.541597, 6.677085, 17.819316], [5.148783, 2.591883, 0.014309], [5.16236, 5.335787, 0.014309], [2.4544, -0.141922, 0.015381], [7.906265, 5.32221, 0.014309], [5.168359, -0.12045, 0.01168], [6.527524, 3.957046, 1.915282], [6.539662, 6.673152, 1.94875], [3.812272, 1.223715, 1.951996], [6.524446, -1.464614, 1.951996], [3.794193, 6.672299, 1.951996], [7.875463, 5.29621, 3.786113], [5.168359, -0.12045, 4.086396], [10.600628, 5.319448, 3.771012], [5.18836, 5.304985, 3.786113], [2.446792, -0.124842, 3.771012], [3.287783, -0.398191, 13.656204], [8.16376, 6.154351, 13.657059], [4.891288, 1.759742, 13.657059], [4.33022, 5.593282, 13.657059], [6.527524, 3.957046, 13.959065], [5.168359, -0.12045, 11.788172], [7.351001, -1.741877, 11.824272], [4.071455, 7.498855, 11.824272], [6.270869, 5.851178, 11.824705], [2.985716, 1.500978, 11.824272], [4.370993, 5.598846, 9.888156], [6.527524, 3.957046, 9.893085], [3.245865, -0.405934, 9.886821], [8.169324, 6.113577, 9.888156], [4.885724, 1.800516, 9.888156], [6.268808, 5.852836, 7.952646], [8.423314, 4.215763, 7.952646], [5.168359, -0.12045, 7.987483], [7.341358, -1.739498, 7.962556], [4.069076, 7.489211, 7.962556], [8.167089, 6.155978, 6.122299], [4.887959, 1.758114, 6.122299], [4.328592, 5.596611, 6.122299], [6.527524, 3.957046, 5.82179], [3.291829, -0.414783, 6.106938]]}}, {"cell": "Σ5(100) twist boundary with one Pd", "site": "in place of one Ir, 0.1 Å from site 1, with like sites only 2.50 Å apart, 10 neighbours at 2.52–2.80 Å and the next at 3.40", "energy_from_the_grain_eV": -0.197, "k_mesh": [4, 4, 2], "energy_eV": -1189896.2269734454, "stress_GPa": [[1.0177, 0.0392, 0.0961], [0.0392, 1.1119, -0.2171], [0.0961, -0.2171, -0.1819]], "total_site_moment_bohr_magnetons": 0.0, "start_made_by": "relaxation in the learned potential PET-OMat", "start_angstrom": {"symbols": ["Ir", "Ir", "Ir", "Ir", "Ir", "Ir", "Ir", "Ir", "Ir", "Ir", "Ir", "Ir", "Ir", "Ir", "Ir", "Ir", "Ir", "Ir", "Ir", "Ir", "Ir", "Ir", "Ir", "Ir", "Ir", "Ir", "Ir", "Ir", "Ir", "Ir", "Ir", "Ir", "Ir", "Ir", "Ir", "Ir", "Ir", "Ir", "Ir", "Ir", "Ir", "Ir", "Ir", "Ir", "Ir", "Ir", "Ir", "Pd", "Ir", "Ir", "Ir", "Ir", "Ir", "Ir", "Ir", "Ir", "Ir", "Ir", "Ir", "Ir", "Ir", "Ir", "Ir", "Ir", "Ir", "Ir", "Ir", "Ir", "Ir", "Ir", "Ir", "Ir", "Ir", "Ir", "Ir", "Ir", "Ir", "Ir", "Ir", "Ir", "Ir", "Ir", "Ir", "Ir", "Ir", "Ir", "Ir", "Ir", "Ir", "Ir", "Ir", "Ir", "Ir", "Ir", "Ir", "Ir", "Ir", "Ir", "Ir", "Ir"], "cell": [[8.154992, -2.718331, 0.0], [2.718331, 8.154992, 0.0], [0.0, 0.0, 19.742347]], "positions": [[7.869442, 2.60072, 15.989425], [2.44403, 2.571949, 15.986955], [2.452024, 5.313679, 15.685714], [10.618788, 5.331201, 15.990701], [7.911485, -0.136394, 15.988043], [9.251498, 3.93654, 17.821316], [3.813178, 3.964687, 17.819992], [6.517121, 1.23231, 17.821043], [1.09606, 1.232267, 17.857975], [9.262692, 1.232867, 17.819927], [10.588228, 5.301099, 0.01424], [7.885238, -0.105328, 0.013747], [7.89805, 2.569438, 0.016126], [2.478017, 2.598042, 0.012884], [2.455389, 5.307357, 0.016427], [1.099976, 1.227073, 1.904032], [9.26774, 1.232785, 1.949832], [9.251267, 3.933996, 1.956923], [3.816919, 3.961868, 1.954252], [6.516462, 1.229309, 1.958266], [2.44432, 2.566427, 3.79012], [2.460787, 5.311785, 4.080389], [5.186797, 2.605748, 3.788962], [7.93791, -0.15213, 3.74969], [7.875727, 2.586071, 3.793206], [8.720601, 2.325948, 13.653582], [2.720829, 3.4406, 13.655787], [10.32207, 4.483972, 13.656224], [7.04429, 0.163051, 13.659158], [1.08742, 1.241257, 13.957007], [2.442682, 5.330074, 11.783642], [4.618665, 3.701618, 11.819818], [6.782533, 2.069076, 11.825863], [8.979708, 0.421939, 11.823866], [8.415848, 4.224052, 11.826872], [7.082218, 0.172677, 9.872029], [1.083108, 1.247672, 9.887386], [8.675633, 2.317843, 9.886488], [2.724168, 3.401871, 9.882903], [10.317744, 4.526516, 9.890339], [8.983524, 0.428453, 7.965195], [2.973286, 1.503899, 7.945696], [2.448432, 5.330994, 7.991114], [4.622461, 3.704947, 7.953365], [6.777646, 2.091935, 7.971367], [2.710292, 3.445784, 6.12452], [10.321868, 4.492938, 6.123795], [7.034838, 0.186495, 6.068237], [1.109629, 1.216374, 5.825741], [8.733818, 2.346483, 6.122218], [2.433471, -0.117497, 15.990556], [7.882526, 5.2897, 15.986432], [5.170769, -0.122591, 15.6878], [5.181292, 2.614011, 15.989285], [5.194345, 5.300733, 15.985956], [3.814077, 1.218809, 17.821119], [6.531933, -1.472822, 17.821406], [3.801966, 6.667955, 17.820065], [6.531656, 3.950104, 17.857448], [6.546313, 6.667101, 17.819147], [5.153416, 2.585439, 0.016842], [5.169027, 5.329843, 0.017519], [2.461115, -0.150356, 0.015249], [7.913071, 5.313122, 0.014487], [5.172453, -0.1291, 0.013488], [6.536817, 3.9451, 1.922993], [6.545741, 6.664172, 1.950954], [3.814073, 1.219598, 1.950099], [6.529949, -1.476623, 1.950434], [3.798222, 6.665143, 1.952854], [7.88372, 5.290876, 3.789165], [5.159744, -0.133302, 4.042686], [10.620122, 5.339156, 3.786864], [5.19382, 5.297276, 3.78659], [2.430708, -0.121705, 3.777952], [3.283533, -0.389933, 13.655629], [8.1584, 6.16089, 13.656267], [4.886536, 1.767699, 13.654641], [4.325511, 5.597167, 13.657309], [6.527653, 3.960977, 13.956788], [5.162729, -0.112855, 11.789102], [7.346399, -1.732867, 11.826171], [4.071033, 7.505427, 11.823474], [6.262361, 5.852048, 11.823019], [2.97883, 1.505386, 11.826864], [4.367368, 5.609141, 9.891012], [6.52054, 3.96666, 9.888222], [3.245832, -0.397931, 9.884759], [8.170143, 6.125523, 9.888741], [4.87827, 1.807897, 9.885786], [6.263042, 5.860181, 7.951411], [8.418114, 4.229096, 7.953965], [5.158042, -0.11084, 7.99663], [7.345992, -1.748459, 7.965661], [4.068886, 7.510546, 7.94593], [8.145921, 6.15391, 6.123487], [4.865443, 1.782275, 6.120544], [4.326072, 5.59839, 6.115586], [6.526386, 3.958556, 5.819935], [3.296654, -0.391454, 6.114797]]}, "relaxed_by_dft_angstrom": {"symbols": ["Ir", "Ir", "Ir", "Ir", "Ir", "Ir", "Ir", "Ir", "Ir", "Ir", "Ir", "Ir", "Ir", "Ir", "Ir", "Ir", "Ir", "Ir", "Ir", "Ir", "Ir", "Ir", "Ir", "Ir", "Ir", "Ir", "Ir", "Ir", "Ir", "Ir", "Ir", "Ir", "Ir", "Ir", "Ir", "Ir", "Ir", "Ir", "Ir", "Ir", "Ir", "Ir", "Ir", "Ir", "Ir", "Ir", "Ir", "Pd", "Ir", "Ir", "Ir", "Ir", "Ir", "Ir", "Ir", "Ir", "Ir", "Ir", "Ir", "Ir", "Ir", "Ir", "Ir", "Ir", "Ir", "Ir", "Ir", "Ir", "Ir", "Ir", "Ir", "Ir", "Ir", "Ir", "Ir", "Ir", "Ir", "Ir", "Ir", "Ir", "Ir", "Ir", "Ir", "Ir", "Ir", "Ir", "Ir", "Ir", "Ir", "Ir", "Ir", "Ir", "Ir", "Ir", "Ir", "Ir", "Ir", "Ir", "Ir", "Ir"], "cell": [[8.154992, -2.718331, 0.0], [2.718331, 8.154992, 0.0], [0.0, 0.0, 19.742347]], "positions": [[7.870874, 2.596373, 15.98843], [2.446827, 2.569628, 15.986007], [2.453129, 5.309413, 15.68641], [10.620634, 5.328003, 15.992232], [7.910675, -0.139305, 15.988678], [9.25259, 3.931826, 17.820307], [3.814467, 3.962143, 17.820758], [6.518214, 1.22951, 17.821758], [1.097996, 1.230012, 17.857262], [9.264092, 1.229496, 17.820781], [10.588095, 5.2975, 0.013286], [7.886899, -0.109822, 0.013724], [7.899921, 2.564993, 0.01604], [2.479994, 2.594093, 0.013799], [2.457085, 5.303398, 0.015653], [1.102915, 1.223178, 1.906587], [9.26935, 1.229243, 1.951081], [9.253939, 3.929677, 1.957286], [3.819404, 3.959436, 1.953914], [6.515324, 1.224292, 1.95628], [2.447838, 2.562639, 3.792114], [2.462635, 5.307077, 4.080373], [5.190239, 2.600178, 3.788575], [7.940474, -0.153531, 3.741575], [7.875586, 2.579518, 3.791793], [8.719638, 2.329628, 13.651947], [2.718693, 3.443048, 13.655025], [10.319634, 4.486724, 13.658615], [7.044612, 0.167596, 13.659466], [1.087206, 1.245647, 13.958621], [2.44135, 5.336488, 11.781437], [4.618264, 3.705903, 11.820237], [6.779823, 2.074389, 11.826297], [8.978499, 0.424945, 11.823501], [8.415475, 4.228534, 11.827685], [7.080575, 0.175265, 9.877892], [1.081103, 1.251852, 9.885214], [8.673498, 2.321835, 9.888396], [2.724257, 3.403801, 9.880827], [10.316286, 4.529075, 9.888658], [8.979523, 0.434656, 7.966143], [2.970426, 1.505501, 7.943355], [2.448093, 5.335676, 7.991914], [4.620689, 3.70849, 7.951233], [6.774147, 2.095112, 7.972397], [2.709083, 3.448576, 6.12515], [10.320719, 4.495779, 6.122802], [7.037167, 0.194143, 6.06447], [1.109014, 1.223118, 5.829888], [8.732468, 2.349117, 6.121533], [2.434313, -0.121821, 15.989687], [7.884971, 5.287467, 15.986078], [5.172961, -0.124702, 15.687386], [5.183476, 2.610018, 15.990646], [5.193142, 5.29762, 15.986315], [3.815419, 1.214109, 17.818918], [6.532512, -1.475921, 17.821481], [3.803546, 6.666119, 17.820298], [6.533799, 3.946135, 17.857577], [6.547949, 6.663816, 17.818991], [5.15267, 2.582078, 0.015371], [5.170049, 5.326847, 0.018133], [2.462946, -0.154687, 0.013117], [7.913279, 5.309645, 0.014553], [5.173642, -0.1335, 0.013291], [6.538707, 3.940605, 1.920721], [6.546885, 6.661618, 1.953019], [3.817066, 1.214144, 1.951112], [6.532427, -1.480766, 1.950146], [3.797932, 6.662235, 1.953163], [7.883402, 5.286624, 3.788612], [5.161258, -0.137839, 4.048875], [10.62033, 5.335856, 3.788066], [5.193583, 5.292643, 3.787842], [2.431523, -0.126681, 3.779035], [3.280743, -0.384959, 13.654481], [8.155554, 6.163722, 13.657159], [4.8835, 1.773556, 13.654215], [4.32476, 5.600994, 13.657792], [6.527185, 3.96535, 13.961065], [5.161781, -0.108717, 11.789552], [7.345993, -1.729686, 11.827831], [4.069868, 7.508566, 11.822832], [6.260438, 5.853524, 11.822235], [2.978035, 1.508791, 11.824801], [4.366602, 5.61314, 9.891456], [6.518993, 3.971188, 9.886301], [3.24447, -0.393664, 9.883811], [8.168, 6.129148, 9.88953], [4.878053, 1.81078, 9.884317], [6.264504, 5.860222, 7.950636], [8.41735, 4.228578, 7.951515], [5.158865, -0.110049, 7.99689], [7.341606, -1.745478, 7.966749], [4.065645, 7.516209, 7.94621], [8.144363, 6.156783, 6.120925], [4.861008, 1.788649, 6.120914], [4.325931, 5.603037, 6.115698], [6.526989, 3.962323, 5.822261], [3.29503, -0.386123, 6.1165]]}}, {"cell": "Σ5(100) twist boundary with one Pd", "site": "in place of one Ir, 0.0 Å from site 4, 12 neighbours at 2.73–2.74 Å and the next at 3.83", "energy_from_the_grain_eV": 0.023, "k_mesh": [4, 4, 2], "energy_eV": -1189896.0066536951, "stress_GPa": [[1.037, 0.0, -0.0], [0.0, 1.037, -0.0], [-0.0, -0.0, -0.2406]], "total_site_moment_bohr_magnetons": 0.0, "start_made_by": "relaxation in the learned potential PET-OMat", "start_angstrom": {"symbols": ["Ir", "Ir", "Ir", "Ir", "Ir", "Ir", "Ir", "Ir", "Ir", "Ir", "Ir", "Ir", "Ir", "Ir", "Ir", "Ir", "Ir", "Ir", "Ir", "Ir", "Ir", "Ir", "Ir", "Ir", "Ir", "Ir", "Ir", "Ir", "Ir", "Ir", "Ir", "Ir", "Ir", "Ir", "Ir", "Ir", "Ir", "Ir", "Ir", "Ir", "Ir", "Ir", "Ir", "Ir", "Ir", "Ir", "Ir", "Ir", "Ir", "Ir", "Ir", "Ir", "Ir", "Ir", "Ir", "Ir", "Ir", "Ir", "Ir", "Ir", "Ir", "Ir", "Ir", "Ir", "Pd", "Ir", "Ir", "Ir", "Ir", "Ir", "Ir", "Ir", "Ir", "Ir", "Ir", "Ir", "Ir", "Ir", "Ir", "Ir", "Ir", "Ir", "Ir", "Ir", "Ir", "Ir", "Ir", "Ir", "Ir", "Ir", "Ir", "Ir", "Ir", "Ir", "Ir", "Ir", "Ir", "Ir", "Ir", "Ir"], "cell": [[8.154992, -2.718331, 0.0], [2.718331, 8.154992, 0.0], [0.0, 0.0, 19.742347]], "positions": [[7.863817, 2.603283, 15.9881], [2.444626, 2.575009, 15.9881], [2.450028, 5.316212, 15.682911], [10.610422, 5.339084, 15.9881], [7.912065, -0.128478, 15.983512], [9.246733, 3.943504, 17.819368], [3.808316, 3.970589, 17.819368], [6.522485, 1.247825, 17.809043], [1.090863, 1.238716, 17.855794], [9.259397, 1.239593, 17.819368], [10.581062, 5.315814, 0.015299], [7.901623, -0.092465, 0.015299], [7.887087, 2.573921, 0.015299], [2.473988, 2.598278, 0.015299], [2.450028, 5.316212, 0.015299], [1.090863, 1.238716, 1.917153], [9.259397, 1.239593, 1.953577], [9.246733, 3.943504, 1.953577], [3.808316, 3.970589, 1.953577], [6.522485, 1.247825, 1.963903], [2.444626, 2.575009, 3.784846], [2.450028, 5.316212, 4.090033], [5.176387, 2.623256, 3.789433], [7.912065, -0.128478, 3.789433], [7.863817, 2.603283, 3.784846], [8.724045, 2.323376, 13.655327], [2.724533, 3.435237, 13.655327], [10.330515, 4.478856, 13.655327], [7.047356, 0.156418, 13.65417], [1.090863, 1.238716, 13.953719], [2.450028, 5.316212, 11.785874], [4.632975, 3.695674, 11.822632], [6.788388, 2.062677, 11.822994], [8.984482, 0.414934, 11.822632], [8.422073, 4.218419, 11.822632], [7.08898, 0.165501, 9.886473], [1.090863, 1.238716, 9.886473], [8.68409, 2.313323, 9.886473], [2.734586, 3.395282, 9.886473], [10.320462, 4.518811, 9.886473], [8.984482, 0.414934, 7.950314], [2.985232, 1.499579, 7.949952], [2.450028, 5.316212, 7.987072], [4.632975, 3.695674, 7.950314], [6.788388, 2.062677, 7.949952], [2.724533, 3.435237, 6.11762], [10.330515, 4.478856, 6.11762], [7.047356, 0.156418, 6.118776], [1.090863, 1.238716, 5.819227], [8.724045, 2.323376, 6.11762], [2.424653, -0.11242, 15.983512], [7.87866, 5.290836, 15.983512], [5.168359, -0.12045, 15.708966], [5.176387, 2.623256, 15.983512], [5.191231, 5.31081, 15.9881], [3.800084, 1.233677, 17.809043], [6.536633, -1.474576, 17.809043], [3.795651, 6.674499, 17.819368], [6.527524, 3.957046, 17.855794], [6.532563, 6.666268, 17.809043], [5.140374, 2.612815, 0.015299], [5.167962, 5.34017, 0.015299], [2.435094, -0.148435, 0.015299], [7.914675, 5.301278, 0.015299], [5.168359, -0.12045, 0.015299], [6.527524, 3.957046, 1.917153], [6.532563, 6.666268, 1.963903], [3.800084, 1.233677, 1.963903], [6.536633, -1.474576, 1.963903], [3.795651, 6.674499, 1.953577], [7.87866, 5.290836, 3.789433], [5.168359, -0.12045, 4.063978], [10.610422, 5.339084, 3.784846], [5.191231, 5.31081, 3.784846], [2.424653, -0.11242, 3.789433], [3.289362, -0.397317, 13.65417], [8.163557, 6.155545, 13.65417], [4.891491, 1.758547, 13.65417], [4.331003, 5.590717, 13.655327], [6.527524, 3.957046, 13.953719], [5.168359, -0.12045, 11.786176], [7.351487, -1.740479, 11.822994], [4.070566, 7.499159, 11.822632], [6.266661, 5.851414, 11.822994], [2.985232, 1.499579, 11.822994], [4.370958, 5.60077, 9.886473], [6.527524, 3.957046, 9.886473], [3.247738, -0.4064, 9.886473], [8.17264, 6.113921, 9.886473], [4.882408, 1.800171, 9.886473], [6.266661, 5.851414, 7.949952], [8.422073, 4.218419, 7.950314], [5.168359, -0.12045, 7.98677], [7.351487, -1.740479, 7.949952], [4.070566, 7.499159, 7.950314], [8.163557, 6.155545, 6.118776], [4.891491, 1.758547, 6.118776], [4.331003, 5.590717, 6.11762], [6.527524, 3.957046, 5.819227], [3.289362, -0.397317, 6.118776]]}, "relaxed_by_dft_angstrom": {"symbols": ["Ir", "Ir", "Ir", "Ir", "Ir", "Ir", "Ir", "Ir", "Ir", "Ir", "Ir", "Ir", "Ir", "Ir", "Ir", "Ir", "Ir", "Ir", "Ir", "Ir", "Ir", "Ir", "Ir", "Ir", "Ir", "Ir", "Ir", "Ir", "Ir", "Ir", "Ir", "Ir", "Ir", "Ir", "Ir", "Ir", "Ir", "Ir", "Ir", "Ir", "Ir", "Ir", "Ir", "Ir", "Ir", "Ir", "Ir", "Ir", "Ir", "Ir", "Ir", "Ir", "Ir", "Ir", "Ir", "Ir", "Ir", "Ir", "Ir", "Ir", "Ir", "Ir", "Ir", "Ir", "Pd", "Ir", "Ir", "Ir", "Ir", "Ir", "Ir", "Ir", "Ir", "Ir", "Ir", "Ir", "Ir", "Ir", "Ir", "Ir", "Ir", "Ir", "Ir", "Ir", "Ir", "Ir", "Ir", "Ir", "Ir", "Ir", "Ir", "Ir", "Ir", "Ir", "Ir", "Ir", "Ir", "Ir", "Ir", "Ir"], "cell": [[8.154992, -2.718331, 0.0], [2.718331, 8.154992, 0.0], [0.0, 0.0, 19.742347]], "positions": [[7.861477, 2.601402, 15.987978], [2.446507, 2.572669, 15.987978], [2.450028, 5.316212, 15.682981], [10.608541, 5.341424, 15.987978], [7.910786, -0.127462, 15.983959], [9.245857, 3.941826, 17.818542], [3.809191, 3.972267, 17.818542], [6.524197, 1.249872, 17.806031], [1.090863, 1.238716, 17.856344], [9.261075, 1.238718, 17.818542], [10.583349, 5.311793, 0.015299], [7.899263, -0.093275, 0.015299], [7.891108, 2.57621, 0.015299], [2.471699, 2.6023, 0.015299], [2.450028, 5.316212, 0.015299], [1.090863, 1.238716, 1.916601], [9.261075, 1.238718, 1.954404], [9.245857, 3.941826, 1.954404], [3.809191, 3.972267, 1.954404], [6.524197, 1.249872, 1.966915], [2.446507, 2.572669, 3.784967], [2.450028, 5.316212, 4.089965], [5.175371, 2.621977, 3.788986], [7.910786, -0.127462, 3.788986], [7.861477, 2.601402, 3.784967], [8.723539, 2.324795, 13.656106], [2.723114, 3.434731, 13.656106], [10.331934, 4.479362, 13.656106], [7.04882, 0.156302, 13.65521], [1.090863, 1.238716, 13.95401], [2.450028, 5.316212, 11.786834], [4.633788, 3.696559, 11.821818], [6.788184, 2.062584, 11.82283], [8.985367, 0.414121, 11.821818], [8.42126, 4.217534, 11.821818], [7.088347, 0.165699, 9.886473], [1.090863, 1.238716, 9.886473], [8.684413, 2.312161, 9.886473], [2.735748, 3.395605, 9.886473], [10.3193, 4.518488, 9.886473], [8.985367, 0.414121, 7.951128], [2.985325, 1.499375, 7.950116], [2.450028, 5.316212, 7.986111], [4.633788, 3.696559, 7.951128], [6.788184, 2.062584, 7.950116], [2.723114, 3.434731, 6.11684], [10.331934, 4.479362, 6.11684], [7.04882, 0.156302, 6.117736], [1.090863, 1.238716, 5.818935], [8.723539, 2.324795, 6.11684], [2.425932, -0.113437, 15.983959], [7.879677, 5.292115, 15.983959], [5.168359, -0.12045, 15.701161], [5.175371, 2.621977, 15.983959], [5.193571, 5.312691, 15.987978], [3.798037, 1.235389, 17.806031], [6.53868, -1.476288, 17.806031], [3.793973, 6.675375, 17.818542], [6.527524, 3.957046, 17.856344], [6.530851, 6.664221, 17.806031], [5.141184, 2.610454, 0.015299], [5.16394, 5.337883, 0.015299], [2.437455, -0.147624, 0.015299], [7.913864, 5.303638, 0.015299], [5.168359, -0.12045, 0.015299], [6.527524, 3.957046, 1.916601], [6.530851, 6.664221, 1.966915], [3.798037, 1.235389, 1.966915], [6.53868, -1.476288, 1.966915], [3.793973, 6.675375, 1.954404], [7.879677, 5.292115, 3.788986], [5.168359, -0.12045, 4.071785], [10.608541, 5.341424, 3.784967], [5.193571, 5.312691, 3.784967], [2.425932, -0.113437, 3.788986], [3.287898, -0.397202, 13.65521], [8.163442, 6.154081, 13.65521], [4.891607, 1.760011, 13.65521], [4.331509, 5.589298, 13.656106], [6.527524, 3.957046, 13.95401], [5.168359, -0.12045, 11.787887], [7.351392, -1.740275, 11.82283], [4.069681, 7.499972, 11.821818], [6.266865, 5.851509, 11.82283], [2.985325, 1.499375, 11.82283], [4.370635, 5.601932, 9.886473], [6.527524, 3.957046, 9.886473], [3.248371, -0.406599, 9.886473], [8.172839, 6.114554, 9.886473], [4.88221, 1.799538, 9.886473], [6.266865, 5.851509, 7.950116], [8.42126, 4.217534, 7.951128], [5.168359, -0.12045, 7.985059], [7.351392, -1.740275, 7.950116], [4.069681, 7.499972, 7.951128], [8.163442, 6.154081, 6.117736], [4.891607, 1.760011, 6.117736], [4.331509, 5.589298, 6.11684], [6.527524, 3.957046, 5.818935], [3.287898, -0.397202, 6.117736]]}}], "run_times": ["r²SCAN equation of state in the DFT code (1 atoms): 7 s on 16 vCPUs (AMD EPYC).", "vibrations with the learned potential PET-OMat (108 atoms): 88 s on 16 vCPUs (AMD EPYC).", "search for sites, and vibrations, with the learned potential PET-OMat, 4 runs (88 to 108 atoms): 79 to 261 s each on 16 vCPUs (AMD EPYC, Intel Xeon).", "r²SCAN relaxation, 14 runs (88 to 108 atoms): 32 to 592 s each on 16 vCPUs (AMD EPYC, Intel Xeon).", "search for the boundary's structure with the learned potential PET-OMat, 3 runs (88 to 100 atoms): 63 to 69 s each on 16 vCPUs (AMD EPYC)."]}